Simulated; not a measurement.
{"material": "Nb in Ni at 900 K", "family": "solutes at the grain boundaries of a chip's metals", "design": {"metal": "Ni", "solute": "Nb", "kelvin": 900}, "subject": "A solute's segregation to high-angle grain boundaries of a metal", "method": "The DFT code: r²SCAN with PAW at 420 eV and Gaussian smearing of 0.2 eV, extrapolated to none, with spin where the host is Ni, and a starting spin on solutes that may keep one. One solute lies in a cube of 108 atoms, or at one of three high-angle boundaries in a periodic bicrystal of 88 to 100. The learned potential PET-OMat (or PET-MAD, for O and F in Ni) picks up to four sites at each, and DFT relaxes them. The boundaries' widths, the harmonic vibrations and the thermal expansion come from such a potential. White and Coghlan's isotherm combines the sites. Each energy is corrected, from DFT's stress, for the strain that the cell would release if the grain could swell or the boundary widen. The boundary's stiffness is the potential's.", "check_against_measurements": {"summary": "Fourteen pairs, eleven in Cu or Ni and one each in Al, Pt and Nb, were compared with tracer diffusion, Auger spectra, microanalysis and boundary energies (among them Divinski and co-workers' on Ag, Bi, Ge and Ni in Cu), whose methods can differ by 0.3 eV, and by 0.9 for Fe in Cu. The change between two solutes, which was tested only in Cu and Ni, was 0.28 eV off, against 0.46 for predicting no change (in Cu alone, 0.27 against 0.34), with 17 of 18 large changes in the right direction, and our values were on average 0.2 eV too strong, and up to 0.5, or 0.7 for Co in Nb, a metal that isn't offered because one of our boundaries in it is unsound. The measured values were about 0.6 of ours, so the error grows with the strength, and none stronger than −1.1 eV was checked outside Fe. In Fe, which isn't offered, ten pairs did worse than predicting no change (0.55 against 0.35). Six more pairs, whose measurements are probably only bounds, came out 0.2 to 0.7 eV stronger than those, and nothing checks a solute in Ag, the deepest site or the added volume. The clean boundaries' energies, which the reports print, failed a check against hot metals (0.92 J/m² in Cu, against 0.63).", "properties": {"free energy of segregation to the boundaries": {"bar": "missed, with an error in a change of 0.28 eV on the fourteen pairs that we picked after seeing the measurements and before calculating, which is just at the bar and beats the 0.46 of predicting no change, and of 0.47 eV, with 12 of 18 large changes in the right direction, under the rules as first written, where predicting no change gives 0.39", "least_change_taken_as_resolved": "0.55 eV"}}, "failed": {"a clean boundary's energy": "an error in a change of 0.60 in the logarithm, against a bar of 0.30 and 0.50 for predicting no change"}}, "limits": "Three ordered boundaries stand for a polycrystal's. The sites fill independently, so solutes neither attract nor repel one another, beyond their own images 7 to 10 Å away. Whether the solute would dissolve or precipitate isn't tested. A site is set aside if the boundary rebuilds around it and stays so without the solute. In the small cell one grain can slide about 1 Å towards a solute. Such sites are kept, and their number is rough. A solute with no preference comes out near −0.05 eV, since the sites that are counted can make several monolayers. A solute with spin starts from one state in each cell, and no lower one is sought. In test cells of non-magnetic metals, of which only Cu's had a grain boundary, other starts lowered none by more than 0.13 eV, except Co in Au (0.7 eV).", "values": [{"property": "volume that one dissolved atom adds", "value": 6.875, "unit": "Å³"}, {"property": "free energy of segregation to the boundaries", "value": -0.601, "unit": "eV"}, {"property": "segregation energy at the deepest site that was calculated", "value": -0.719, "unit": "eV"}], "free_energy_of_segregation_eV_by_kelvin": {"400": -0.631, "500": -0.621, "600": -0.614, "700": -0.608, "800": -0.604, "900": -0.601}, "report": "Ni is fcc here, with a = 3.478 Å and a bulk modulus of 220 GPa, and is ferromagnetic, with 0.80 µB an atom.\nIn the grain, Nb (in place of one Ni, 12 neighbours at 2.51 Å and the next at 3.48) changes the volume by +6.88 Å³, or +65% of one Ni atom's. The learned potential PET-OMat relaxed that cell, and r²SCAN's forces on it were too small to ask for a further step.\nThe energy to move one Nb from the grain to each site, without vibrations, so that a negative one attracts it. The learned potential PET-OMat picked and first relaxed these sites, and r²SCAN in the DFT code relaxed them further wherever its forces asked for that. A site's number names a place in that clean boundary, and is the same for every solute in this metal. Its count can take in other sites that are nearly alike.\n  Σ5(210) tilt, clean 1.42 J/m² at 0 K:\n    -0.68 eV, counted as 7.4 sites/nm² (in place of one Ni, 0.0 Å from site 3, 12 neighbours at 2.59–2.67 Å and the next at 3.40, -0.2 µB)\n    -0.66 eV, counted as 14.8 sites/nm² (in place of one Ni, 0.4 Å from site 2, 15 neighbours at 2.44–3.11 Å and the next at 3.50, -0.2 µB)\n    -0.21 eV, counted as 7.4 sites/nm² (in place of one Ni, 0.3 Å from site 1, with like sites only 2.18 Å apart, 10 neighbours at 2.23–2.72 Å and the next at 3.20)\n  Σ9(221) tilt, clean 1.30 J/m² at 0 K:\n    -0.72 eV, counted as 11.0 sites/nm² (in place of one Ni, 0.4 Å from site 2, with like sites only 2.46 Å apart, 11 neighbours at 2.32–2.77 Å and the next at 3.08, -0.2 µB)\n    -0.39 eV, counted as 11.0 sites/nm² (in place of one Ni, 0.2 Å from site 3, with like sites only 2.46 Å apart, 13 neighbours at 2.46–3.14 Å and the next at 3.57, -0.2 µB)\n    -0.34 eV, counted as 11.0 sites/nm² (in place of one Ni, 0.1 Å from site 6, with like sites only 2.45 Å apart, 12 neighbours at 2.48–2.60 Å and the next at 3.36)\n  Σ5(100) twist, clean 1.24 J/m² at 0 K:\n    -0.64 eV, counted as 6.6 sites/nm² (in place of one Ni, 0.0 Å from site 2, 12 neighbours at 2.57–2.61 Å and the next at 3.39, -0.2 µB)\n    -0.50 eV, counted as 26.4 sites/nm² (in place of one Ni, 0.3 Å from site 1, with like sites only 2.27 Å apart, 11 neighbours at 2.32–2.81 Å and the next at 3.13, -0.2 µB)\n    -0.27 eV, counted as 26.4 sites/nm² (in place of one Ni, 0.1 Å from site 3, with like sites only 2.43 Å apart, 12 neighbours at 2.46–2.58 Å and the next at 3.40, -0.2 µB)\n    Sites set aside, since the metal stayed rebuilt in the potential once the solute was gone: 1.\nTo the three boundaries together, at 900 K and a quarter of a monolayer, the free energy of segregation is -0.60 eV. It would be -0.65 without the vibrations and thermal expansion, which are the learned potential's, on the structures that it relaxed.", "cells": [{"cell": "clean grain", "dft_version": "0.2.0", "k_mesh": [6, 6, 6], "energy_eV": -631290.782181443, "stress_GPa": [[-0.0694, 0.0, 0.0], [0.0, -0.0694, -0.0], [0.0, -0.0, -0.0694]], "total_site_moment_bohr_magnetons": 86.29, "start_made_by": "the ideal lattice", "start_angstrom": {"symbols": ["Ni", "Ni", "Ni", "Ni", "Ni", "Ni", "Ni", "Ni", "Ni", "Ni", "Ni", "Ni", "Ni", "Ni", "Ni", "Ni", "Ni", "Ni", "Ni", "Ni", "Ni", "Ni", "Ni", "Ni", "Ni", "Ni", "Ni", "Ni", "Ni", "Ni", "Ni", "Ni", "Ni", "Ni", "Ni", "Ni", "Ni", "Ni", "Ni", "Ni", "Ni", "Ni", "Ni", "Ni", "Ni", "Ni", "Ni", "Ni", "Ni", "Ni", "Ni", "Ni", "Ni", "Ni", "Ni", "Ni", "Ni", "Ni", "Ni", "Ni", "Ni", "Ni", "Ni", "Ni", "Ni", "Ni", "Ni", "Ni", "Ni", "Ni", "Ni", "Ni", "Ni", "Ni", "Ni", "Ni", "Ni", "Ni", "Ni", "Ni", "Ni", "Ni", "Ni", "Ni", "Ni", "Ni", "Ni", "Ni", "Ni", "Ni", "Ni", "Ni", "Ni", "Ni", "Ni", "Ni", "Ni", "Ni", "Ni", "Ni", "Ni", "Ni", "Ni", "Ni", "Ni", "Ni", "Ni", "Ni"], "cell": [[10.4352, 0.0, 0.0], [0.0, 10.4352, 0.0], [0.0, 0.0, 10.4352]], "positions": [[0.0, 0.0, 0.0], [0.0, 1.7392, 1.7392], [1.7392, 0.0, 1.7392], [1.7392, 1.7392, 0.0], [0.0, 0.0, 3.4784], [0.0, 1.7392, 5.2176], [1.7392, 0.0, 5.2176], [1.7392, 1.7392, 3.4784], [0.0, 0.0, 6.9568], [0.0, 1.7392, 8.696], [1.7392, 0.0, 8.696], [1.7392, 1.7392, 6.9568], [0.0, 3.4784, 0.0], [0.0, 5.2176, 1.7392], [1.7392, 3.4784, 1.7392], [1.7392, 5.2176, 0.0], [0.0, 3.4784, 3.4784], [0.0, 5.2176, 5.2176], [1.7392, 3.4784, 5.2176], [1.7392, 5.2176, 3.4784], [0.0, 3.4784, 6.9568], [0.0, 5.2176, 8.696], [1.7392, 3.4784, 8.696], [1.7392, 5.2176, 6.9568], [0.0, 6.9568, 0.0], [0.0, 8.696, 1.7392], [1.7392, 6.9568, 1.7392], [1.7392, 8.696, 0.0], [0.0, 6.9568, 3.4784], [0.0, 8.696, 5.2176], [1.7392, 6.9568, 5.2176], [1.7392, 8.696, 3.4784], [0.0, 6.9568, 6.9568], [0.0, 8.696, 8.696], [1.7392, 6.9568, 8.696], [1.7392, 8.696, 6.9568], [3.4784, 0.0, 0.0], [3.4784, 1.7392, 1.7392], [5.2176, 0.0, 1.7392], [5.2176, 1.7392, 0.0], [3.4784, 0.0, 3.4784], [3.4784, 1.7392, 5.2176], [5.2176, 0.0, 5.2176], [5.2176, 1.7392, 3.4784], [3.4784, 0.0, 6.9568], [3.4784, 1.7392, 8.696], [5.2176, 0.0, 8.696], [5.2176, 1.7392, 6.9568], [3.4784, 3.4784, 0.0], [3.4784, 5.2176, 1.7392], [5.2176, 3.4784, 1.7392], [5.2176, 5.2176, 0.0], [3.4784, 3.4784, 3.4784], [3.4784, 5.2176, 5.2176], [5.2176, 3.4784, 5.2176], [5.2176, 5.2176, 3.4784], [3.4784, 3.4784, 6.9568], [3.4784, 5.2176, 8.696], [5.2176, 3.4784, 8.696], [5.2176, 5.2176, 6.9568], [3.4784, 6.9568, 0.0], [3.4784, 8.696, 1.7392], [5.2176, 6.9568, 1.7392], [5.2176, 8.696, 0.0], [3.4784, 6.9568, 3.4784], [3.4784, 8.696, 5.2176], [5.2176, 6.9568, 5.2176], [5.2176, 8.696, 3.4784], [3.4784, 6.9568, 6.9568], [3.4784, 8.696, 8.696], [5.2176, 6.9568, 8.696], [5.2176, 8.696, 6.9568], [6.9568, 0.0, 0.0], [6.9568, 1.7392, 1.7392], [8.696, 0.0, 1.7392], [8.696, 1.7392, 0.0], [6.9568, 0.0, 3.4784], [6.9568, 1.7392, 5.2176], [8.696, 0.0, 5.2176], [8.696, 1.7392, 3.4784], [6.9568, 0.0, 6.9568], [6.9568, 1.7392, 8.696], [8.696, 0.0, 8.696], [8.696, 1.7392, 6.9568], [6.9568, 3.4784, 0.0], [6.9568, 5.2176, 1.7392], [8.696, 3.4784, 1.7392], [8.696, 5.2176, 0.0], [6.9568, 3.4784, 3.4784], [6.9568, 5.2176, 5.2176], [8.696, 3.4784, 5.2176], [8.696, 5.2176, 3.4784], [6.9568, 3.4784, 6.9568], [6.9568, 5.2176, 8.696], [8.696, 3.4784, 8.696], [8.696, 5.2176, 6.9568], [6.9568, 6.9568, 0.0], [6.9568, 8.696, 1.7392], [8.696, 6.9568, 1.7392], [8.696, 8.696, 0.0], [6.9568, 6.9568, 3.4784], [6.9568, 8.696, 5.2176], [8.696, 6.9568, 5.2176], [8.696, 8.696, 3.4784], [6.9568, 6.9568, 6.9568], [6.9568, 8.696, 8.696], [8.696, 6.9568, 8.696], [8.696, 8.696, 6.9568]]}, "relaxed_by_dft_angstrom": {"symbols": ["Ni", "Ni", "Ni", "Ni", "Ni", "Ni", "Ni", "Ni", "Ni", "Ni", "Ni", "Ni", "Ni", "Ni", "Ni", "Ni", "Ni", "Ni", "Ni", "Ni", "Ni", "Ni", "Ni", "Ni", "Ni", "Ni", "Ni", "Ni", "Ni", "Ni", "Ni", "Ni", "Ni", "Ni", "Ni", "Ni", "Ni", "Ni", "Ni", "Ni", "Ni", "Ni", "Ni", "Ni", "Ni", "Ni", "Ni", "Ni", "Ni", "Ni", "Ni", "Ni", "Ni", "Ni", "Ni", "Ni", "Ni", "Ni", "Ni", "Ni", "Ni", "Ni", "Ni", "Ni", "Ni", "Ni", "Ni", "Ni", "Ni", "Ni", "Ni", "Ni", "Ni", "Ni", "Ni", "Ni", "Ni", "Ni", "Ni", "Ni", "Ni", "Ni", "Ni", "Ni", "Ni", "Ni", "Ni", "Ni", "Ni", "Ni", "Ni", "Ni", "Ni", "Ni", "Ni", "Ni", "Ni", "Ni", "Ni", "Ni", "Ni", "Ni", "Ni", "Ni", "Ni", "Ni", "Ni", "Ni"], "cell": [[10.4352, 0.0, 0.0], [0.0, 10.4352, 0.0], [0.0, 0.0, 10.4352]], "positions": [[-0.0, -0.0, -0.0], [-0.0, 1.7392, 1.7392], [1.7392, -0.0, 1.7392], [1.7392, 1.7392, -0.0], [-0.0, -0.0, 3.4784], [-0.0, 1.7392, 5.2176], [1.7392, -0.0, 5.2176], [1.7392, 1.7392, 3.4784], [-0.0, -0.0, 6.9568], [-0.0, 1.7392, 8.696], [1.7392, -0.0, 8.696], [1.7392, 1.7392, 6.9568], [-0.0, 3.4784, -0.0], [-0.0, 5.2176, 1.7392], [1.7392, 3.4784, 1.7392], [1.7392, 5.2176, -0.0], [-0.0, 3.4784, 3.4784], [-0.0, 5.2176, 5.2176], [1.7392, 3.4784, 5.2176], [1.7392, 5.2176, 3.4784], [-0.0, 3.4784, 6.9568], [-0.0, 5.2176, 8.696], [1.7392, 3.4784, 8.696], [1.7392, 5.2176, 6.9568], [-0.0, 6.9568, -0.0], [-0.0, 8.696, 1.7392], [1.7392, 6.9568, 1.7392], [1.7392, 8.696, -0.0], [-0.0, 6.9568, 3.4784], [-0.0, 8.696, 5.2176], [1.7392, 6.9568, 5.2176], [1.7392, 8.696, 3.4784], [-0.0, 6.9568, 6.9568], [-0.0, 8.696, 8.696], [1.7392, 6.9568, 8.696], [1.7392, 8.696, 6.9568], [3.4784, -0.0, -0.0], [3.4784, 1.7392, 1.7392], [5.2176, -0.0, 1.7392], [5.2176, 1.7392, -0.0], [3.4784, -0.0, 3.4784], [3.4784, 1.7392, 5.2176], [5.2176, -0.0, 5.2176], [5.2176, 1.7392, 3.4784], [3.4784, -0.0, 6.9568], [3.4784, 1.7392, 8.696], [5.2176, -0.0, 8.696], [5.2176, 1.7392, 6.9568], [3.4784, 3.4784, -0.0], [3.4784, 5.2176, 1.7392], [5.2176, 3.4784, 1.7392], [5.2176, 5.2176, -0.0], [3.4784, 3.4784, 3.4784], [3.4784, 5.2176, 5.2176], [5.2176, 3.4784, 5.2176], [5.2176, 5.2176, 3.4784], [3.4784, 3.4784, 6.9568], [3.4784, 5.2176, 8.696], [5.2176, 3.4784, 8.696], [5.2176, 5.2176, 6.9568], [3.4784, 6.9568, -0.0], [3.4784, 8.696, 1.7392], [5.2176, 6.9568, 1.7392], [5.2176, 8.696, -0.0], [3.4784, 6.9568, 3.4784], [3.4784, 8.696, 5.2176], [5.2176, 6.9568, 5.2176], [5.2176, 8.696, 3.4784], [3.4784, 6.9568, 6.9568], [3.4784, 8.696, 8.696], [5.2176, 6.9568, 8.696], [5.2176, 8.696, 6.9568], [6.9568, -0.0, -0.0], [6.9568, 1.7392, 1.7392], [8.696, -0.0, 1.7392], [8.696, 1.7392, -0.0], [6.9568, -0.0, 3.4784], [6.9568, 1.7392, 5.2176], [8.696, -0.0, 5.2176], [8.696, 1.7392, 3.4784], [6.9568, -0.0, 6.9568], [6.9568, 1.7392, 8.696], [8.696, -0.0, 8.696], [8.696, 1.7392, 6.9568], [6.9568, 3.4784, -0.0], [6.9568, 5.2176, 1.7392], [8.696, 3.4784, 1.7392], [8.696, 5.2176, -0.0], [6.9568, 3.4784, 3.4784], [6.9568, 5.2176, 5.2176], [8.696, 3.4784, 5.2176], [8.696, 5.2176, 3.4784], [6.9568, 3.4784, 6.9568], [6.9568, 5.2176, 8.696], [8.696, 3.4784, 8.696], [8.696, 5.2176, 6.9568], [6.9568, 6.9568, -0.0], [6.9568, 8.696, 1.7392], [8.696, 6.9568, 1.7392], [8.696, 8.696, -0.0], [6.9568, 6.9568, 3.4784], [6.9568, 8.696, 5.2176], [8.696, 6.9568, 5.2176], [8.696, 8.696, 3.4784], [6.9568, 6.9568, 6.9568], [6.9568, 8.696, 8.696], [8.696, 6.9568, 8.696], [8.696, 8.696, 6.9568]]}}, {"cell": "grain with one Nb", "site": "in place of one Ni, 12 neighbours at 2.51 Å and the next at 3.48", "energy_from_the_grain_eV": 0.0, "dft_version": "0.2.0", "k_mesh": [6, 6, 6], "energy_eV": -630009.3273151333, "stress_GPa": [[-1.4017, -0.0, -0.0], [-0.0, -1.4017, -0.0], [-0.0, -0.0, -1.4017]], "total_site_moment_bohr_magnetons": 82.78, "start_made_by": "relaxation in the learned potential PET-OMat", "start_angstrom": {"symbols": ["Nb", "Ni", "Ni", "Ni", "Ni", "Ni", "Ni", "Ni", "Ni", "Ni", "Ni", "Ni", "Ni", "Ni", "Ni", "Ni", "Ni", "Ni", "Ni", "Ni", "Ni", "Ni", "Ni", "Ni", "Ni", "Ni", "Ni", "Ni", "Ni", "Ni", "Ni", "Ni", "Ni", "Ni", "Ni", "Ni", "Ni", "Ni", "Ni", "Ni", "Ni", "Ni", "Ni", "Ni", "Ni", "Ni", "Ni", "Ni", "Ni", "Ni", "Ni", "Ni", "Ni", "Ni", "Ni", "Ni", "Ni", "Ni", "Ni", "Ni", "Ni", "Ni", "Ni", "Ni", "Ni", "Ni", "Ni", "Ni", "Ni", "Ni", "Ni", "Ni", "Ni", "Ni", "Ni", "Ni", "Ni", "Ni", "Ni", "Ni", "Ni", "Ni", "Ni", "Ni", "Ni", "Ni", "Ni", "Ni", "Ni", "Ni", "Ni", "Ni", "Ni", "Ni", "Ni", "Ni", "Ni", "Ni", "Ni", "Ni", "Ni", "Ni", "Ni", "Ni", "Ni", "Ni", "Ni", "Ni"], "cell": [[10.4352, 0.0, 0.0], [0.0, 10.4352, 0.0], [0.0, 0.0, 10.4352]], "positions": [[0.001142, 0.002503, 0.005775], [0.001142, 1.77746, 1.780732], [1.776098, 0.002503, 1.780732], [1.776098, 1.77746, 0.005775], [0.001142, 0.002503, 3.484525], [0.001142, 1.743555, 5.223375], [1.742194, 0.002503, 5.223375], [1.746804, 1.748166, 3.493441], [0.001142, 0.002503, 6.962225], [0.001142, 1.77746, 8.666019], [1.776098, 0.002503, 8.666019], [1.746804, 1.748166, 6.953309], [0.001142, 3.481253, 0.005775], [0.001142, 5.220103, 1.746827], [1.746804, 3.490169, 1.751438], [1.742194, 5.220103, 0.005775], [0.001142, 3.504263, 3.507535], [0.001142, 5.220103, 5.223375], [1.746587, 3.483538, 5.223375], [1.746587, 5.220103, 3.486809], [0.001142, 3.504263, 6.939215], [0.001142, 5.220103, 8.699923], [1.746804, 3.490169, 8.695313], [1.746587, 5.220103, 6.959941], [0.001142, 6.958953, 0.005775], [0.001142, 8.662747, 1.780732], [1.746804, 6.950037, 1.751438], [1.776098, 8.662747, 0.005775], [0.001142, 6.935943, 3.507535], [0.001142, 8.696651, 5.223375], [1.746587, 6.956669, 5.223375], [1.746804, 8.692041, 3.493441], [0.001142, 6.935943, 6.939215], [0.001142, 8.662747, 8.666019], [1.746804, 6.950037, 8.695313], [1.746804, 8.692041, 6.953309], [3.479892, 0.002503, 0.005775], [3.488808, 1.748166, 1.751438], [5.218742, 0.002503, 1.746827], [5.218742, 1.743555, 0.005775], [3.502901, 0.002503, 3.507535], [3.482176, 1.747949, 5.223375], [5.218742, 0.002503, 5.223375], [5.218742, 1.747949, 3.486809], [3.502901, 0.002503, 6.939215], [3.488808, 1.748166, 8.695313], [5.218742, 0.002503, 8.699923], [5.218742, 1.747949, 6.959941], [3.502901, 3.504263, 0.005775], [3.482176, 5.220103, 1.751221], [5.218742, 3.483538, 1.751221], [5.218742, 5.220103, 0.005775], [3.482041, 3.483403, 3.486675], [3.482581, 5.220103, 5.223375], [5.218742, 3.483942, 5.223375], [5.218742, 5.220103, 3.487214], [3.482041, 3.483403, 6.960075], [3.482176, 5.220103, 8.69553], [5.218742, 3.483538, 8.69553], [5.218742, 5.220103, 6.959536], [3.502901, 6.935943, 0.005775], [3.488808, 8.692041, 1.751438], [5.218742, 6.956669, 1.751221], [5.218742, 8.696651, 0.005775], [3.482041, 6.956804, 3.486675], [3.482176, 8.692258, 5.223375], [5.218742, 6.956264, 5.223375], [5.218742, 8.692258, 3.486809], [3.482041, 6.956804, 6.960075], [3.488808, 8.692041, 8.695313], [5.218742, 6.956669, 8.69553], [5.218742, 8.692258, 6.959941], [6.957591, 0.002503, 0.005775], [6.948675, 1.748166, 1.751438], [8.661385, 0.002503, 1.780732], [8.661385, 1.77746, 0.005775], [6.934582, 0.002503, 3.507535], [6.955307, 1.747949, 5.223375], [8.695289, 0.002503, 5.223375], [8.690679, 1.748166, 3.493441], [6.934582, 0.002503, 6.939215], [6.948675, 1.748166, 8.695313], [8.661385, 0.002503, 8.666019], [8.690679, 1.748166, 6.953309], [6.934582, 3.504263, 0.005775], [6.955307, 5.220103, 1.751221], [8.690679, 3.490169, 1.751438], [8.695289, 5.220103, 0.005775], [6.955442, 3.483403, 3.486675], [6.954902, 5.220103, 5.223375], [8.690896, 3.483538, 5.223375], [8.690896, 5.220103, 3.486809], [6.955442, 3.483403, 6.960075], [6.955307, 5.220103, 8.69553], [8.690679, 3.490169, 8.695313], [8.690896, 5.220103, 6.959941], [6.934582, 6.935943, 0.005775], [6.948675, 8.692041, 1.751438], [8.690679, 6.950037, 1.751438], [8.661385, 8.662747, 0.005775], [6.955442, 6.956804, 3.486675], [6.955307, 8.692258, 5.223375], [8.690896, 6.956669, 5.223375], [8.690679, 8.692041, 3.493441], [6.955442, 6.956804, 6.960075], [6.948675, 8.692041, 8.695313], [8.690679, 6.950037, 8.695313], [8.690679, 8.692041, 6.953309]]}, "relaxed_by_dft_angstrom": {"symbols": ["Nb", "Ni", "Ni", "Ni", "Ni", "Ni", "Ni", "Ni", "Ni", "Ni", "Ni", "Ni", "Ni", "Ni", "Ni", "Ni", "Ni", "Ni", "Ni", "Ni", "Ni", "Ni", "Ni", "Ni", "Ni", "Ni", "Ni", "Ni", "Ni", "Ni", "Ni", "Ni", "Ni", "Ni", "Ni", "Ni", "Ni", "Ni", "Ni", "Ni", "Ni", "Ni", "Ni", "Ni", "Ni", "Ni", "Ni", "Ni", "Ni", "Ni", "Ni", "Ni", "Ni", "Ni", "Ni", "Ni", "Ni", "Ni", "Ni", "Ni", "Ni", "Ni", "Ni", "Ni", "Ni", "Ni", "Ni", "Ni", "Ni", "Ni", "Ni", "Ni", "Ni", "Ni", "Ni", "Ni", "Ni", "Ni", "Ni", "Ni", "Ni", "Ni", "Ni", "Ni", "Ni", "Ni", "Ni", "Ni", "Ni", "Ni", "Ni", "Ni", "Ni", "Ni", "Ni", "Ni", "Ni", "Ni", "Ni", "Ni", "Ni", "Ni", "Ni", "Ni", "Ni", "Ni", "Ni", "Ni"], "cell": [[10.4352, 0.0, 0.0], [0.0, 10.4352, 0.0], [0.0, 0.0, 10.4352]], "positions": [[0.001142, 0.002503, 0.005775], [0.001142, 1.77746, 1.780732], [1.776098, 0.002503, 1.780732], [1.776098, 1.77746, 0.005775], [0.001142, 0.002503, 3.484525], [0.001142, 1.743555, 5.223375], [1.742194, 0.002503, 5.223375], [1.746804, 1.748166, 3.493441], [0.001142, 0.002503, 6.962225], [0.001142, 1.77746, 8.666019], [1.776098, 0.002503, 8.666019], [1.746804, 1.748166, 6.953309], [0.001142, 3.481253, 0.005775], [0.001142, 5.220103, 1.746827], [1.746804, 3.490169, 1.751438], [1.742194, 5.220103, 0.005775], [0.001142, 3.504263, 3.507535], [0.001142, 5.220103, 5.223375], [1.746587, 3.483538, 5.223375], [1.746587, 5.220103, 3.486809], [0.001142, 3.504263, 6.939215], [0.001142, 5.220103, 8.699923], [1.746804, 3.490169, 8.695313], [1.746587, 5.220103, 6.959941], [0.001142, 6.958953, 0.005775], [0.001142, 8.662747, 1.780732], [1.746804, 6.950037, 1.751438], [1.776098, 8.662747, 0.005775], [0.001142, 6.935943, 3.507535], [0.001142, 8.696651, 5.223375], [1.746587, 6.956669, 5.223375], [1.746804, 8.692041, 3.493441], [0.001142, 6.935943, 6.939215], [0.001142, 8.662747, 8.666019], [1.746804, 6.950037, 8.695313], [1.746804, 8.692041, 6.953309], [3.479892, 0.002503, 0.005775], [3.488808, 1.748166, 1.751438], [5.218742, 0.002503, 1.746827], [5.218742, 1.743555, 0.005775], [3.502902, 0.002503, 3.507535], [3.482176, 1.747949, 5.223375], [5.218742, 0.002503, 5.223375], [5.218742, 1.747949, 3.486809], [3.502902, 0.002503, 6.939215], [3.488808, 1.748166, 8.695313], [5.218742, 0.002503, 8.699923], [5.218742, 1.747949, 6.959941], [3.502902, 3.504263, 0.005775], [3.482176, 5.220103, 1.751221], [5.218742, 3.483538, 1.751221], [5.218742, 5.220103, 0.005775], [3.482041, 3.483403, 3.486675], [3.482581, 5.220103, 5.223375], [5.218742, 3.483942, 5.223375], [5.218742, 5.220103, 3.487214], [3.482041, 3.483403, 6.960075], [3.482176, 5.220103, 8.69553], [5.218742, 3.483538, 8.69553], [5.218742, 5.220103, 6.959536], [3.502902, 6.935943, 0.005775], [3.488808, 8.692041, 1.751438], [5.218742, 6.956669, 1.751221], [5.218742, 8.696651, 0.005775], [3.482041, 6.956804, 3.486675], [3.482176, 8.692258, 5.223375], [5.218742, 6.956264, 5.223375], [5.218742, 8.692258, 3.486809], [3.482041, 6.956804, 6.960075], [3.488808, 8.692041, 8.695313], [5.218742, 6.956669, 8.69553], [5.218742, 8.692258, 6.959941], [6.957591, 0.002503, 0.005775], [6.948676, 1.748166, 1.751438], [8.661385, 0.002503, 1.780732], [8.661385, 1.77746, 0.005775], [6.934582, 0.002503, 3.507535], [6.955307, 1.747949, 5.223375], [8.69529, 0.002503, 5.223375], [8.690679, 1.748166, 3.493441], [6.934582, 0.002503, 6.939215], [6.948676, 1.748166, 8.695313], [8.661385, 0.002503, 8.666019], [8.690679, 1.748166, 6.953309], [6.934582, 3.504263, 0.005775], [6.955307, 5.220103, 1.751221], [8.690679, 3.490169, 1.751438], [8.69529, 5.220103, 0.005775], [6.955442, 3.483403, 3.486675], [6.954902, 5.220103, 5.223375], [8.690896, 3.483538, 5.223375], [8.690896, 5.220103, 3.486809], [6.955442, 3.483403, 6.960075], [6.955307, 5.220103, 8.69553], [8.690679, 3.490169, 8.695313], [8.690896, 5.220103, 6.959941], [6.934582, 6.935943, 0.005775], [6.948676, 8.692041, 1.751438], [8.690679, 6.950037, 1.751438], [8.661385, 8.662747, 0.005775], [6.955442, 6.956804, 3.486675], [6.955307, 8.692258, 5.223375], [8.690896, 6.956669, 5.223375], [8.690679, 8.692041, 3.493441], [6.955442, 6.956804, 6.960075], [6.948676, 8.692041, 8.695313], [8.690679, 6.950037, 8.695313], [8.690679, 8.692041, 6.953309]]}}, {"cell": "clean Σ5(210) tilt boundary", "dft_version": "0.2.0", "k_mesh": [5, 4, 2], "energy_eV": -514375.4687607335, "stress_GPa": [[2.1371, 0.0001, -0.1348], [0.0001, 3.2277, -0.0637], [-0.1348, -0.0637, -0.5934]], "total_site_moment_bohr_magnetons": 72.12, "start_made_by": "relaxation in the learned potential PET-OMat", "start_angstrom": {"symbols": ["Ni", "Ni", "Ni", "Ni", "Ni", "Ni", "Ni", "Ni", "Ni", "Ni", "Ni", "Ni", "Ni", "Ni", "Ni", "Ni", "Ni", "Ni", "Ni", "Ni", "Ni", "Ni", "Ni", "Ni", "Ni", "Ni", "Ni", "Ni", "Ni", "Ni", "Ni", "Ni", "Ni", "Ni", "Ni", "Ni", "Ni", "Ni", "Ni", "Ni", "Ni", "Ni", "Ni", "Ni", "Ni", "Ni", "Ni", "Ni", "Ni", "Ni", "Ni", "Ni", "Ni", "Ni", "Ni", "Ni", "Ni", "Ni", "Ni", "Ni", "Ni", "Ni", "Ni", "Ni", "Ni", "Ni", "Ni", "Ni", "Ni", "Ni", "Ni", "Ni", "Ni", "Ni", "Ni", "Ni", "Ni", "Ni", "Ni", "Ni", "Ni", "Ni", "Ni", "Ni", "Ni", "Ni", "Ni", "Ni"], "cell": [[6.9568, 0.0, 0.0], [0.0, 7.777939, -0.0], [-0.028987, 1.490772, 17.769768]], "positions": [[1.725689, 1.976491, 14.00694], [3.465594, 3.524766, 14.529342], [1.725414, 5.067471, 15.390601], [1.724205, 2.766764, 16.230009], [3.46329, 4.294978, 16.908952], [6.940482, 1.99427, 17.748361], [1.750888, 2.046204, 0.839851], [3.490792, 3.594479, 1.362253], [3.485547, 1.214253, 2.464736], [1.741833, 2.018969, 4.109696], [1.741341, 7.460923, 3.548519], [6.948535, 8.245686, 12.904457], [1.735941, 1.999016, 11.820674], [3.474649, 3.552001, 11.259497], [3.475516, 1.204352, 10.425096], [1.737266, 2.798121, 9.601908], [1.737673, 8.230225, 8.861344], [3.477462, 2.002513, 8.084547], [1.73902, 3.568457, 7.284646], [1.739609, 1.229714, 6.507849], [3.479215, 2.772849, 5.767285], [3.480165, 0.477648, 4.944097], [3.464889, 5.86546, 14.00694], [5.204794, 7.413736, 14.529342], [3.464614, 8.956441, 15.390601], [3.463405, 6.655733, 16.230009], [5.20249, 8.183947, 16.908952], [1.722882, 5.88324, 17.748361], [3.490088, 5.935173, 0.839851], [5.229992, 7.483448, 1.362253], [5.224747, 5.103223, 2.464736], [3.481033, 5.907939, 4.109696], [3.480541, 3.571954, 3.548519], [1.730935, 4.356716, 12.904457], [3.475141, 5.887986, 11.820674], [5.213849, 7.44097, 11.259497], [5.214716, 5.093322, 10.425096], [3.476466, 6.68709, 9.601908], [3.476873, 4.341256, 8.861344], [5.216662, 5.891482, 8.084547], [3.47822, 7.457426, 7.284646], [3.478809, 5.118683, 6.507849], [5.218415, 6.661819, 5.767285], [5.219365, 4.366617, 4.944097], [5.204089, 1.976491, 14.00694], [6.943994, 3.524766, 14.529342], [5.203814, 5.067471, 15.390601], [5.202605, 2.766764, 16.230009], [6.94169, 4.294978, 16.908952], [3.462082, 1.99427, 17.748361], [5.229288, 2.046204, 0.839851], [6.969192, 3.594479, 1.362253], [6.963947, 1.214253, 2.464736], [5.220233, 2.018969, 4.109696], [5.219741, 7.460923, 3.548519], [3.470135, 8.245686, 12.904457], [5.214341, 1.999016, 11.820674], [6.953049, 3.552001, 11.259497], [6.953916, 1.204352, 10.425096], [5.215666, 2.798121, 9.601908], [5.216073, 8.230225, 8.861344], [6.955862, 2.002513, 8.084547], [5.21742, 3.568457, 7.284646], [5.218009, 1.229714, 6.507849], [6.957615, 2.772849, 5.767285], [6.958565, 0.477648, 4.944097], [6.943289, 5.86546, 14.00694], [1.726394, 7.413736, 14.529342], [6.943014, 8.956441, 15.390601], [6.941805, 6.655733, 16.230009], [1.72409, 8.183947, 16.908952], [5.201282, 5.88324, 17.748361], [6.968488, 5.935173, 0.839851], [1.751592, 7.483448, 1.362253], [1.746347, 5.103223, 2.464736], [6.959433, 5.907939, 4.109696], [6.958941, 3.571954, 3.548519], [5.209335, 4.356716, 12.904457], [6.953541, 5.887986, 11.820674], [1.735449, 7.44097, 11.259497], [1.736316, 5.093322, 10.425096], [6.954866, 6.68709, 9.601908], [6.955273, 4.341256, 8.861344], [1.738262, 5.891482, 8.084547], [6.95662, 7.457426, 7.284646], [6.957209, 5.118683, 6.507849], [1.740015, 6.661819, 5.767285], [1.740965, 4.366617, 4.944097]]}, "relaxed_by_dft_angstrom": {"symbols": ["Ni", "Ni", "Ni", "Ni", "Ni", "Ni", "Ni", "Ni", "Ni", "Ni", "Ni", "Ni", "Ni", "Ni", "Ni", "Ni", "Ni", "Ni", "Ni", "Ni", "Ni", "Ni", "Ni", "Ni", "Ni", "Ni", "Ni", "Ni", "Ni", "Ni", "Ni", "Ni", "Ni", "Ni", "Ni", "Ni", "Ni", "Ni", "Ni", "Ni", "Ni", "Ni", "Ni", "Ni", "Ni", "Ni", "Ni", "Ni", "Ni", "Ni", "Ni", "Ni", "Ni", "Ni", "Ni", "Ni", "Ni", "Ni", "Ni", "Ni", "Ni", "Ni", "Ni", "Ni", "Ni", "Ni", "Ni", "Ni", "Ni", "Ni", "Ni", "Ni", "Ni", "Ni", "Ni", "Ni", "Ni", "Ni", "Ni", "Ni", "Ni", "Ni", "Ni", "Ni", "Ni", "Ni", "Ni", "Ni"], "cell": [[6.9568, 0.0, 0.0], [0.0, 7.777939, 0.0], [-0.028987, 1.490772, 17.769768]], "positions": [[1.725985, 1.972552, 14.000252], [3.465675, 3.532944, 14.53777], [1.725301, 5.07047, 15.395501], [1.724402, 2.764962, 16.223142], [3.463093, 4.296779, 16.915819], [6.940594, 1.991271, 17.74346], [1.750807, 2.038026, 0.831423], [3.490496, 3.598417, 1.368941], [3.485881, 1.221099, 2.466996], [1.742325, 2.009432, 4.12137], [1.741879, 7.462393, 3.549347], [6.948201, 8.238841, 12.902197], [1.735403, 1.997546, 11.819846], [3.474157, 3.561537, 11.247823], [3.475233, 1.210341, 10.416541], [1.736974, 2.797215, 9.600503], [1.737571, 8.229402, 8.856808], [3.477402, 2.004237, 8.085435], [1.739079, 3.566733, 7.283758], [1.739711, 1.230537, 6.512385], [3.479508, 2.773755, 5.76869], [3.480449, 0.471659, 4.952652], [3.465185, 5.861522, 14.000252], [5.204875, 7.421913, 14.53777], [3.464501, 8.95944, 15.395501], [3.463602, 6.653932, 16.223142], [5.202293, 8.185749, 16.915819], [1.722994, 5.880241, 17.74346], [3.490007, 5.926995, 0.831423], [5.229696, 7.487387, 1.368941], [5.225081, 5.110068, 2.466996], [3.481525, 5.898402, 4.12137], [3.481079, 3.573424, 3.549347], [1.730601, 4.349871, 12.902197], [3.474603, 5.886515, 11.819846], [5.213357, 7.450507, 11.247823], [5.214433, 5.09931, 10.416541], [3.476174, 6.686184, 9.600503], [3.476771, 4.340433, 8.856808], [5.216602, 5.893207, 8.085435], [3.478279, 7.455702, 7.283758], [3.478911, 5.119506, 6.512385], [5.218708, 6.662724, 5.76869], [5.219649, 4.360629, 4.952652], [5.204385, 1.972552, 14.000252], [6.944075, 3.532944, 14.53777], [5.203701, 5.07047, 15.395501], [5.202802, 2.764962, 16.223142], [6.941493, 4.296779, 16.915819], [3.462194, 1.991271, 17.74346], [5.229207, 2.038026, 0.831423], [6.968896, 3.598417, 1.368941], [6.964281, 1.221099, 2.466996], [5.220725, 2.009432, 4.12137], [5.220279, 7.462393, 3.549347], [3.469801, 8.238841, 12.902197], [5.213803, 1.997546, 11.819846], [6.952557, 3.561537, 11.247823], [6.953633, 1.210341, 10.416541], [5.215374, 2.797215, 9.600503], [5.215971, 8.229402, 8.856808], [6.955802, 2.004237, 8.085435], [5.217479, 3.566733, 7.283758], [5.218111, 1.230537, 6.512385], [6.957908, 2.773755, 5.76869], [6.958849, 0.471659, 4.952652], [6.943585, 5.861522, 14.000252], [1.726475, 7.421913, 14.53777], [6.942901, 8.95944, 15.395501], [6.942002, 6.653932, 16.223142], [1.723893, 8.185749, 16.915819], [5.201394, 5.880241, 17.74346], [6.968407, 5.926995, 0.831423], [1.751296, 7.487387, 1.368941], [1.746681, 5.110068, 2.466996], [6.959925, 5.898402, 4.12137], [6.959479, 3.573424, 3.549347], [5.209001, 4.349871, 12.902197], [6.953003, 5.886515, 11.819846], [1.734957, 7.450507, 11.247823], [1.736033, 5.09931, 10.416541], [6.954574, 6.686184, 9.600503], [6.955171, 4.340433, 8.856808], [1.738202, 5.893207, 8.085435], [6.956679, 7.455702, 7.283758], [6.957311, 5.119506, 6.512385], [1.740308, 6.662724, 5.76869], [1.741249, 4.360629, 4.952652]]}}, {"cell": "Σ5(210) tilt boundary with one Nb", "site": "in place of one Ni, 0.0 Å from site 3, 12 neighbours at 2.59–2.67 Å and the next at 3.40, -0.2 µB", "energy_from_the_grain_eV": -0.684, "dft_version": "0.2.0", "k_mesh": [5, 4, 2], "energy_eV": -513094.7049071106, "stress_GPa": [[1.1211, 0.0006, -0.1367], [0.0006, 2.3907, -0.0698], [-0.1367, -0.0698, -1.999]], "total_site_moment_bohr_magnetons": 68.23, "start_made_by": "relaxation in the learned potential PET-OMat", "start_angstrom": {"symbols": ["Ni", "Ni", "Ni", "Ni", "Ni", "Ni", "Ni", "Ni", "Ni", "Ni", "Ni", "Ni", "Ni", "Ni", "Ni", "Ni", "Ni", "Ni", "Ni", "Ni", "Ni", "Ni", "Ni", "Ni", "Ni", "Ni", "Ni", "Ni", "Ni", "Ni", "Ni", "Ni", "Ni", "Ni", "Ni", "Ni", "Ni", "Ni", "Ni", "Ni", "Ni", "Ni", "Ni", "Ni", "Ni", "Ni", "Ni", "Ni", "Ni", "Ni", "Ni", "Ni", "Ni", "Ni", "Ni", "Nb", "Ni", "Ni", "Ni", "Ni", "Ni", "Ni", "Ni", "Ni", "Ni", "Ni", "Ni", "Ni", "Ni", "Ni", "Ni", "Ni", "Ni", "Ni", "Ni", "Ni", "Ni", "Ni", "Ni", "Ni", "Ni", "Ni", "Ni", "Ni", "Ni", "Ni", "Ni", "Ni"], "cell": [[6.9568, 0.0, 0.0], [0.0, 7.777939, 0.0], [-0.028987, 1.490772, 17.769768]], "positions": [[1.678802, 1.993697, 14.029435], [3.465905, 3.502243, 14.534407], [1.728827, 5.071368, 15.412967], [1.726055, 2.770988, 16.252559], [3.463887, 4.300338, 16.925306], [6.941393, 2.002509, 17.772106], [1.748749, 2.050916, 0.857925], [3.490465, 3.607063, 1.37644], [3.48501, 1.22804, 2.486061], [1.740389, 2.013827, 4.11955], [1.741756, 7.463212, 3.562479], [6.947968, 8.230721, 12.910064], [1.684609, 2.008552, 11.804756], [3.47382, 3.519791, 11.266025], [3.474913, 1.216245, 10.38159], [1.737975, 2.791246, 9.585545], [1.737683, 8.225837, 8.829813], [3.477307, 2.008959, 8.054458], [1.738969, 3.564836, 7.27505], [1.738564, 1.231606, 6.499661], [3.479182, 2.777278, 5.758433], [3.479777, 0.474488, 4.954281], [3.465498, 5.855313, 14.020907], [5.224765, 7.424897, 14.602818], [3.464887, 8.977218, 15.444806], [3.464343, 6.660617, 16.240406], [5.200926, 8.192789, 16.95599], [1.730597, 5.886363, 17.762472], [3.49064, 5.940169, 0.853825], [5.230896, 7.501259, 1.39141], [5.222366, 5.113453, 2.478624], [3.481153, 5.900725, 4.125928], [3.480053, 3.577699, 3.552827], [1.727973, 4.348123, 12.907569], [3.474162, 5.870463, 11.809625], [5.231944, 7.444132, 11.199298], [5.209114, 5.089695, 10.409541], [3.475676, 6.681344, 9.59398], [3.476494, 4.330221, 8.856981], [5.209133, 5.885321, 8.077185], [3.477899, 7.455257, 7.276897], [3.478619, 5.117661, 6.51181], [5.217837, 6.660717, 5.770049], [5.220029, 4.363718, 4.951853], [5.253257, 1.995131, 14.030055], [6.945154, 3.578693, 14.576633], [5.201265, 5.070751, 15.412901], [5.202729, 2.771061, 16.253137], [6.942253, 4.299999, 16.940143], [3.462917, 2.015467, 17.788846], [5.232014, 2.051022, 0.858614], [6.969446, 3.615627, 1.378283], [6.964857, 1.225723, 2.481319], [5.221657, 2.013878, 4.11892], [5.21829, 7.463742, 3.562491], [3.469502, 8.26132, 12.909964], [5.263288, 2.008815, 11.805231], [6.952361, 3.598006, 11.217326], [6.953065, 1.202445, 10.375198], [5.213496, 2.791406, 9.585929], [5.215165, 8.225605, 8.830075], [6.955423, 2.002624, 8.069421], [5.216931, 3.564918, 7.275163], [5.218586, 1.231492, 6.499443], [6.957504, 2.775539, 5.763709], [6.958442, 0.473225, 4.952796], [6.943672, 5.880316, 14.012702], [1.707463, 7.424862, 14.60198], [6.943484, 8.963239, 15.450568], [6.942632, 6.643259, 16.273005], [1.726625, 8.19265, 16.955809], [5.19525, 5.885963, 17.762511], [6.968562, 5.939284, 0.859246], [1.75082, 7.500982, 1.39109], [1.749021, 5.114215, 2.479069], [6.959208, 5.901263, 4.121602], [6.958572, 3.576578, 3.552569], [5.211495, 4.347956, 12.907996], [6.952497, 5.893824, 11.817772], [1.715792, 7.443629, 11.198638], [1.741032, 5.089109, 10.409683], [6.954034, 6.661104, 9.564155], [6.955088, 4.332681, 8.842887], [1.74493, 5.885258, 8.077172], [6.956279, 7.453298, 7.273166], [6.956869, 5.118774, 6.508949], [1.740374, 6.660736, 5.770107], [1.739913, 4.363979, 4.95188]]}, "relaxed_by_dft_angstrom": {"symbols": ["Ni", "Ni", "Ni", "Ni", "Ni", "Ni", "Ni", "Ni", "Ni", "Ni", "Ni", "Ni", "Ni", "Ni", "Ni", "Ni", "Ni", "Ni", "Ni", "Ni", "Ni", "Ni", "Ni", "Ni", "Ni", "Ni", "Ni", "Ni", "Ni", "Ni", "Ni", "Ni", "Ni", "Ni", "Ni", "Ni", "Ni", "Ni", "Ni", "Ni", "Ni", "Ni", "Ni", "Ni", "Ni", "Ni", "Ni", "Ni", "Ni", "Ni", "Ni", "Ni", "Ni", "Ni", "Ni", "Nb", "Ni", "Ni", "Ni", "Ni", "Ni", "Ni", "Ni", "Ni", "Ni", "Ni", "Ni", "Ni", "Ni", "Ni", "Ni", "Ni", "Ni", "Ni", "Ni", "Ni", "Ni", "Ni", "Ni", "Ni", "Ni", "Ni", "Ni", "Ni", "Ni", "Ni", "Ni", "Ni"], "cell": [[6.9568, 0.0, 0.0], [0.0, 7.777939, 0.0], [-0.028987, 1.490772, 17.769768]], "positions": [[1.669505, 1.992751, 14.034003], [3.465872, 3.492876, 14.531938], [1.730737, 5.073422, 15.411749], [1.726333, 2.773285, 16.252225], [3.463309, 4.301077, 16.92314], [6.940721, 2.003142, 17.771298], [1.748943, 2.049305, 0.859456], [3.490678, 3.60351, 1.377059], [3.485793, 1.226839, 2.484377], [1.74078, 2.017277, 4.11851], [1.741638, 7.46707, 3.561827], [6.948229, 8.230166, 12.910069], [1.677079, 2.008311, 11.803227], [3.474053, 3.511453, 11.267194], [3.475223, 1.217259, 10.380091], [1.739885, 2.792778, 9.588196], [1.738461, 8.22846, 8.831017], [3.477261, 2.011252, 8.050788], [1.738695, 3.56685, 7.275039], [1.738626, 1.233024, 6.500582], [3.479346, 2.779119, 5.757799], [3.480226, 0.477113, 4.952147], [3.465084, 5.855442, 14.020673], [5.222958, 7.414774, 14.609234], [3.464554, 8.979136, 15.447136], [3.46372, 6.661122, 16.242413], [5.200514, 8.194361, 16.953668], [1.730011, 5.885915, 17.763258], [3.490096, 5.939269, 0.85687], [5.23171, 7.497237, 1.390252], [5.222327, 5.11233, 2.478066], [3.481323, 5.904075, 4.12282], [3.480917, 3.580774, 3.553849], [1.722249, 4.341741, 12.908186], [3.47465, 5.86936, 11.810773], [5.231133, 7.434908, 11.192073], [5.207212, 5.09075, 10.41136], [3.476054, 6.681746, 9.593912], [3.476511, 4.332275, 8.857512], [5.209306, 5.887056, 8.077536], [3.478002, 7.457104, 7.275738], [3.478648, 5.119952, 6.510152], [5.218317, 6.662881, 5.76902], [5.220444, 4.367266, 4.95058], [5.261692, 1.993308, 14.034177], [6.944376, 3.577242, 14.580907], [5.198565, 5.073253, 15.411622], [5.201132, 2.773279, 16.252314], [6.941662, 4.302948, 16.938193], [3.46222, 2.014514, 17.792729], [5.231232, 2.049312, 0.859276], [6.96898, 3.610214, 1.379651], [6.964252, 1.227233, 2.479341], [5.221997, 2.017298, 4.118574], [5.220009, 7.467052, 3.561778], [3.469814, 8.279774, 12.911112], [5.271353, 2.007695, 11.803442], [6.952297, 3.595406, 11.211919], [6.953352, 1.197491, 10.376201], [5.212035, 2.792766, 9.588304], [5.214702, 8.228416, 8.831086], [6.955588, 2.004581, 8.071741], [5.217418, 3.566824, 7.275047], [5.218759, 1.232985, 6.500635], [6.957681, 2.778243, 5.76532], [6.958585, 0.477328, 4.952451], [6.943764, 5.875144, 14.013974], [1.708405, 7.415021, 14.608875], [6.94319, 8.95819, 15.451408], [6.942219, 6.64303, 16.275963], [1.726003, 8.194341, 16.953667], [5.194678, 5.885968, 17.763234], [6.968514, 5.936045, 0.857567], [1.749572, 7.497248, 1.39028], [1.749335, 5.112308, 2.478011], [6.959772, 5.905112, 4.118782], [6.95929, 3.579629, 3.553901], [5.217488, 4.34186, 12.907959], [6.952915, 5.889555, 11.817496], [1.717294, 7.434755, 11.191474], [1.742937, 5.090608, 10.411413], [6.954271, 6.661209, 9.562363], [6.954952, 4.335982, 8.844348], [1.745014, 5.887069, 8.077589], [6.956457, 7.454227, 7.273916], [6.957094, 5.119984, 6.507439], [1.740172, 6.662885, 5.769025], [1.74005, 4.367214, 4.950548]]}}, {"cell": "Σ5(210) tilt boundary with one Nb", "site": "in place of one Ni, 0.4 Å from site 2, 15 neighbours at 2.44–3.11 Å and the next at 3.50, -0.2 µB", "energy_from_the_grain_eV": -0.664, "dft_version": "0.2.0", "k_mesh": [5, 4, 2], "energy_eV": -513094.70565184724, "stress_GPa": [[0.8684, 0.0013, -0.1414], [0.0013, 1.8814, 0.6568], [-0.1414, 0.6568, -0.8908]], "total_site_moment_bohr_magnetons": 68.44, "start_made_by": "relaxation in the learned potential PET-OMat", "start_angstrom": {"symbols": ["Ni", "Nb", "Ni", "Ni", "Ni", "Ni", "Ni", "Ni", "Ni", "Ni", "Ni", "Ni", "Ni", "Ni", "Ni", "Ni", "Ni", "Ni", "Ni", "Ni", "Ni", "Ni", "Ni", "Ni", "Ni", "Ni", "Ni", "Ni", "Ni", "Ni", "Ni", "Ni", "Ni", "Ni", "Ni", "Ni", "Ni", "Ni", "Ni", "Ni", "Ni", "Ni", "Ni", "Ni", "Ni", "Ni", "Ni", "Ni", "Ni", "Ni", "Ni", "Ni", "Ni", "Ni", "Ni", "Ni", "Ni", "Ni", "Ni", "Ni", "Ni", "Ni", "Ni", "Ni", "Ni", "Ni", "Ni", "Ni", "Ni", "Ni", "Ni", "Ni", "Ni", "Ni", "Ni", "Ni", "Ni", "Ni", "Ni", "Ni", "Ni", "Ni", "Ni", "Ni", "Ni", "Ni", "Ni", "Ni"], "cell": [[6.9568, 0.0, 0.0], [0.0, 7.777939, 0.0], [-0.028987, 1.490772, 17.769768]], "positions": [[1.601812, 1.762049, 14.044569], [3.469252, 3.350619, 14.153574], [1.734921, 4.948578, 15.387984], [1.724757, 2.646822, 16.22415], [3.464207, 4.167412, 16.893708], [6.941562, 1.887557, 17.796125], [1.755525, 1.935358, 0.81646], [3.491434, 3.484675, 1.38586], [3.48534, 1.197681, 2.47824], [1.742338, 2.062125, 4.118114], [1.740656, 7.5185, 3.571249], [6.94927, 8.173265, 12.876432], [1.737728, 2.128215, 11.876595], [3.472898, 3.671497, 11.287244], [3.475325, 1.318266, 10.437527], [1.744457, 2.884431, 9.618604], [1.739508, 8.321601, 8.863674], [3.476903, 2.087625, 8.094553], [1.739356, 3.642254, 7.293439], [1.738466, 1.303845, 6.519219], [3.478947, 2.839356, 5.775719], [3.479913, 0.531834, 4.964507], [3.465264, 5.832196, 14.009592], [5.218875, 7.289897, 14.583014], [3.464782, 8.834423, 15.414659], [3.464148, 6.515404, 16.252434], [5.18005, 8.065783, 16.958206], [1.726145, 5.759502, 17.755757], [3.49059, 5.816608, 0.851211], [5.220186, 7.388247, 1.399364], [5.227781, 5.076877, 2.480613], [3.481046, 5.950243, 4.114056], [3.480464, 3.626192, 3.562905], [1.637693, 4.465373, 12.838997], [3.473058, 5.992996, 11.833433], [5.190424, 7.559861, 11.241292], [5.210575, 5.203199, 10.405254], [3.475689, 6.780852, 9.601297], [3.47624, 4.428821, 8.856763], [5.214546, 5.978141, 8.084415], [3.477681, 7.534843, 7.289135], [3.478438, 5.191973, 6.511654], [5.218981, 6.727309, 5.775298], [5.22029, 4.41875, 4.962002], [5.331629, 1.75583, 14.044904], [6.942612, 3.447146, 14.519458], [5.195534, 4.949845, 15.388484], [5.204341, 2.646538, 16.223322], [6.942328, 4.180857, 16.914754], [3.463129, 1.887037, 17.751983], [5.22559, 1.935173, 0.815728], [6.969602, 3.489518, 1.382529], [6.963747, 1.199845, 2.48048], [5.219634, 2.062182, 4.118409], [5.220018, 7.518671, 3.571246], [3.468496, 8.31611, 12.928995], [5.209717, 2.130245, 11.87816], [6.951748, 3.658306, 11.19795], [6.952547, 1.302275, 10.44273], [5.20633, 2.884481, 9.618733], [5.213002, 8.321192, 8.863759], [6.955158, 2.086922, 8.102816], [5.216007, 3.642312, 7.293443], [5.218304, 1.30371, 6.519292], [6.957319, 2.838326, 5.779578], [6.958407, 0.533009, 4.96306], [6.945523, 5.793537, 14.015839], [1.713159, 7.29246, 14.582942], [6.944114, 8.819606, 15.523106], [6.943349, 6.536044, 16.261528], [1.747928, 8.065597, 16.958836], [5.200332, 5.759974, 17.75574], [6.968766, 5.826784, 0.844658], [1.762414, 7.388052, 1.399477], [1.743156, 5.077265, 2.480757], [6.959389, 5.949848, 4.113575], [6.958864, 3.623581, 3.563474], [5.300795, 4.469313, 12.837089], [6.952689, 6.019562, 11.801925], [1.75671, 7.559863, 11.23902], [1.738866, 5.202534, 10.405387], [6.953928, 6.784475, 9.593114], [6.954584, 4.429542, 8.851991], [1.739178, 5.978075, 8.084636], [6.956174, 7.536323, 7.287769], [6.956824, 5.191351, 6.514883], [1.738976, 6.727239, 5.775403], [1.739786, 4.41873, 4.961969]]}, "relaxed_by_dft_angstrom": {"symbols": ["Ni", "Nb", "Ni", "Ni", "Ni", "Ni", "Ni", "Ni", "Ni", "Ni", "Ni", "Ni", "Ni", "Ni", "Ni", "Ni", "Ni", "Ni", "Ni", "Ni", "Ni", "Ni", "Ni", "Ni", "Ni", "Ni", "Ni", "Ni", "Ni", "Ni", "Ni", "Ni", "Ni", "Ni", "Ni", "Ni", "Ni", "Ni", "Ni", "Ni", "Ni", "Ni", "Ni", "Ni", "Ni", "Ni", "Ni", "Ni", "Ni", "Ni", "Ni", "Ni", "Ni", "Ni", "Ni", "Ni", "Ni", "Ni", "Ni", "Ni", "Ni", "Ni", "Ni", "Ni", "Ni", "Ni", "Ni", "Ni", "Ni", "Ni", "Ni", "Ni", "Ni", "Ni", "Ni", "Ni", "Ni", "Ni", "Ni", "Ni", "Ni", "Ni", "Ni", "Ni", "Ni", "Ni", "Ni", "Ni"], "cell": [[6.9568, 0.0, 0.0], [0.0, 7.777939, 0.0], [-0.028987, 1.490772, 17.769768]], "positions": [[1.603481, 1.766738, 14.049541], [3.468052, 3.346759, 14.143534], [1.734464, 4.958574, 15.390062], [1.722617, 2.650492, 16.230762], [3.46369, 4.175231, 16.896717], [6.941027, 1.893465, 17.797097], [1.754718, 1.946646, 0.820255], [3.491047, 3.495891, 1.386282], [3.485629, 1.199178, 2.475504], [1.741636, 2.055719, 4.119979], [1.741864, 7.512342, 3.568731], [6.948104, 8.189804, 12.869785], [1.742071, 2.11905, 11.877684], [3.473583, 3.662318, 11.277596], [3.474697, 1.311533, 10.436303], [1.74377, 2.884298, 9.6207], [1.738085, 8.31964, 8.866799], [3.476857, 2.085913, 8.096795], [1.739062, 3.639942, 7.295555], [1.738465, 1.30127, 6.521356], [3.479125, 2.837462, 5.778367], [3.480206, 0.528669, 4.963714], [3.465569, 5.839263, 14.012308], [5.225148, 7.292196, 14.575204], [3.46495, 8.832281, 15.413207], [3.463909, 6.520424, 16.252684], [5.180522, 8.07007, 16.951334], [1.723999, 5.768338, 17.75596], [3.490354, 5.829923, 0.850313], [5.222259, 7.393676, 1.395648], [5.226191, 5.074961, 2.478184], [3.481235, 5.942324, 4.112601], [3.481102, 3.615719, 3.563875], [1.636163, 4.463427, 12.827099], [3.474292, 5.990912, 11.835371], [5.191076, 7.550282, 11.240887], [5.214525, 5.198807, 10.410975], [3.475537, 6.777804, 9.602179], [3.476173, 4.429302, 8.859234], [5.215246, 5.975066, 8.086043], [3.477833, 7.532385, 7.289639], [3.478517, 5.189773, 6.513402], [5.218825, 6.726377, 5.775147], [5.220185, 4.415766, 4.961242], [5.329102, 1.764663, 14.049593], [6.943763, 3.448007, 14.523343], [5.195538, 4.958933, 15.390216], [5.205278, 2.650363, 16.230598], [6.941843, 4.187963, 16.912483], [3.462537, 1.894789, 17.753137], [5.226001, 1.946612, 0.820096], [6.969502, 3.495211, 1.379169], [6.963739, 1.196476, 2.477908], [5.220934, 2.055717, 4.120035], [5.220127, 7.512229, 3.568724], [3.469665, 8.312102, 12.917557], [5.206347, 2.119069, 11.87754], [6.952049, 3.649082, 11.206976], [6.953081, 1.298526, 10.446164], [5.20736, 2.8842, 9.620472], [5.214403, 8.319643, 8.866661], [6.955312, 2.084076, 8.104943], [5.21654, 3.639984, 7.295521], [5.218559, 1.301277, 6.521344], [6.957516, 2.837453, 5.779682], [6.958605, 0.52936, 4.962608], [6.944754, 5.787262, 14.019513], [1.706414, 7.293153, 14.575348], [6.943616, 8.827459, 15.516844], [6.942472, 6.547315, 16.262387], [1.746647, 8.069917, 16.951514], [5.201401, 5.768476, 17.75606], [6.96866, 5.836513, 0.844691], [1.759832, 7.393544, 1.395759], [1.744953, 5.074823, 2.478204], [6.959728, 5.943116, 4.112289], [6.959523, 3.618155, 3.560969], [5.303272, 4.463737, 12.82593], [6.951995, 6.023083, 11.808391], [1.756129, 7.550286, 11.241405], [1.734833, 5.199007, 10.411506], [6.954137, 6.783639, 9.595752], [6.954717, 4.426573, 8.85746], [1.738602, 5.975025, 8.08611], [6.956272, 7.532597, 7.288027], [6.956907, 5.188815, 6.51674], [1.739426, 6.726378, 5.775187], [1.740274, 4.415723, 4.961317]]}}, {"cell": "Σ5(210) tilt boundary with one Nb", "site": "in place of one Ni, 0.3 Å from site 1, with like sites only 2.18 Å apart, 10 neighbours at 2.23–2.72 Å and the next at 3.20", "energy_from_the_grain_eV": -0.209, "dft_version": "0.2.0", "k_mesh": [5, 4, 2], "energy_eV": -513094.2443204201, "stress_GPa": [[0.9457, 0.0018, -0.1341], [0.0018, 1.7006, 0.5304], [-0.1341, 0.5304, -1.4172]], "total_site_moment_bohr_magnetons": 68.0, "start_made_by": "relaxation in the learned potential PET-OMat", "start_angstrom": {"symbols": ["Ni", "Ni", "Ni", "Ni", "Ni", "Ni", "Ni", "Ni", "Ni", "Ni", "Ni", "Ni", "Ni", "Ni", "Ni", "Ni", "Ni", "Ni", "Ni", "Ni", "Ni", "Ni", "Ni", "Ni", "Ni", "Ni", "Ni", "Ni", "Ni", "Ni", "Ni", "Ni", "Ni", "Ni", "Ni", "Ni", "Ni", "Ni", "Ni", "Ni", "Ni", "Ni", "Ni", "Ni", "Ni", "Ni", "Ni", "Ni", "Ni", "Ni", "Ni", "Ni", "Ni", "Ni", "Ni", "Ni", "Ni", "Ni", "Ni", "Ni", "Ni", "Ni", "Ni", "Ni", "Ni", "Ni", "Ni", "Ni", "Ni", "Ni", "Ni", "Ni", "Ni", "Ni", "Ni", "Ni", "Ni", "Ni", "Nb", "Ni", "Ni", "Ni", "Ni", "Ni", "Ni", "Ni", "Ni", "Ni"], "cell": [[6.9568, 0.0, 0.0], [0.0, 7.777939, 0.0], [-0.028987, 1.490772, 17.769768]], "positions": [[1.782421, 1.866165, 14.019202], [3.466446, 3.431151, 14.599382], [1.786424, 4.950908, 15.469641], [1.729779, 2.642415, 16.239539], [3.463658, 4.174131, 16.980561], [6.941089, 1.890238, 17.74921], [1.746641, 1.94027, 0.834863], [3.490754, 3.502797, 1.404039], [3.48483, 1.19247, 2.467561], [1.743805, 2.063447, 4.100031], [1.743438, 7.515333, 3.55347], [6.948033, 8.501774, 12.865657], [1.778184, 2.110716, 11.824943], [3.473588, 3.667808, 11.195553], [3.475363, 1.357396, 10.353246], [1.721445, 2.890361, 9.591646], [1.737655, 8.315495, 8.83253], [3.477421, 2.089298, 8.062217], [1.73087, 3.641387, 7.274862], [1.73922, 1.300969, 6.495699], [3.479283, 2.8375, 5.765155], [3.480174, 0.531068, 4.949311], [3.465019, 5.779722, 14.029984], [5.282793, 7.290278, 14.442579], [3.465309, 8.802311, 15.401089], [3.463661, 6.548836, 16.242538], [5.203673, 8.074493, 16.912793], [1.728229, 5.786026, 17.776523], [3.490195, 5.835047, 0.835824], [5.232526, 7.387746, 1.377522], [5.223751, 5.088178, 2.47875], [3.481274, 5.953288, 4.109923], [3.480413, 3.635226, 3.569842], [1.786591, 4.31141, 12.93665], [3.474199, 5.96986, 11.848889], [5.15408, 7.582753, 11.208964], [5.22498, 5.193397, 10.434425], [3.475858, 6.765214, 9.592375], [3.476641, 4.412676, 8.822439], [5.215756, 5.969762, 8.083181], [3.478013, 7.528565, 7.277718], [3.478799, 5.188993, 6.50387], [5.217439, 6.725546, 5.764679], [5.223284, 4.420886, 4.953528], [5.150053, 1.865812, 14.018707], [6.944242, 3.320855, 14.532331], [5.143166, 4.952045, 15.469457], [5.198614, 2.642442, 16.239587], [6.941823, 4.192662, 16.909553], [3.462877, 1.873814, 17.752327], [5.233637, 1.940105, 0.835321], [6.969504, 3.497954, 1.379356], [6.964101, 1.192533, 2.47274], [5.218402, 2.063525, 4.099838], [5.217753, 7.515806, 3.553448], [3.46881, 8.234909, 12.904287], [5.169261, 2.111688, 11.825044], [6.951909, 3.640021, 11.276086], [6.953153, 1.292244, 10.411029], [5.23012, 2.890549, 9.591602], [5.215442, 8.315191, 8.833021], [6.955561, 2.079573, 8.076234], [5.225306, 3.641568, 7.274836], [5.218295, 1.300806, 6.495808], [6.957566, 2.838586, 5.763553], [6.958667, 0.532167, 4.943961], [6.944589, 5.557929, 14.207108], [1.650188, 7.291215, 14.446469], [6.943145, 8.840284, 15.397744], [6.941972, 6.563339, 16.274985], [1.723451, 8.074682, 16.912879], [5.197079, 5.785798, 17.776776], [6.968327, 5.835189, 0.844617], [1.749116, 7.387752, 1.377349], [1.74682, 5.088529, 2.478885], [6.95949, 5.952138, 4.107065], [6.958918, 3.627656, 3.554319], [5.153382, 4.313664, 12.936931], [6.953245, 6.111821, 12.029993], [1.793674, 7.582875, 11.20681], [1.724655, 5.192934, 10.434517], [6.954093, 6.768441, 9.596166], [6.954768, 4.424978, 8.863414], [1.73841, 5.969566, 8.083241], [6.956464, 7.533578, 7.263582], [6.957045, 5.193379, 6.510125], [1.741055, 6.725491, 5.764767], [1.737074, 4.420962, 4.953598]]}, "relaxed_by_dft_angstrom": {"symbols": ["Ni", "Ni", "Ni", "Ni", "Ni", "Ni", "Ni", "Ni", "Ni", "Ni", "Ni", "Ni", "Ni", "Ni", "Ni", "Ni", "Ni", "Ni", "Ni", "Ni", "Ni", "Ni", "Ni", "Ni", "Ni", "Ni", "Ni", "Ni", "Ni", "Ni", "Ni", "Ni", "Ni", "Ni", "Ni", "Ni", "Ni", "Ni", "Ni", "Ni", "Ni", "Ni", "Ni", "Ni", "Ni", "Ni", "Ni", "Ni", "Ni", "Ni", "Ni", "Ni", "Ni", "Ni", "Ni", "Ni", "Ni", "Ni", "Ni", "Ni", "Ni", "Ni", "Ni", "Ni", "Ni", "Ni", "Ni", "Ni", "Ni", "Ni", "Ni", "Ni", "Ni", "Ni", "Ni", "Ni", "Ni", "Ni", "Nb", "Ni", "Ni", "Ni", "Ni", "Ni", "Ni", "Ni", "Ni", "Ni"], "cell": [[6.9568, 0.0, 0.0], [0.0, 7.777939, 0.0], [-0.028987, 1.490772, 17.769768]], "positions": [[1.767462, 1.881402, 14.020537], [3.465928, 3.427189, 14.595978], [1.776179, 4.954804, 15.454978], [1.727889, 2.651291, 16.24724], [3.463112, 4.18205, 16.970525], [6.940705, 1.896063, 17.753345], [1.748002, 1.951619, 0.84075], [3.490719, 3.510247, 1.397128], [3.48552, 1.193313, 2.468508], [1.744758, 2.058629, 4.099641], [1.743494, 7.510766, 3.553428], [6.947829, 8.480212, 12.876128], [1.763411, 2.093519, 11.820957], [3.47388, 3.647932, 11.213819], [3.475407, 1.353847, 10.362709], [1.723333, 2.887915, 9.593663], [1.73816, 8.314956, 8.837234], [3.477333, 2.08596, 8.067343], [1.732846, 3.64162, 7.277899], [1.739647, 1.300817, 6.498699], [3.479346, 2.838113, 5.765122], [3.480424, 0.53044, 4.949255], [3.464906, 5.763857, 14.022155], [5.25717, 7.303684, 14.459366], [3.464673, 8.822955, 15.402627], [3.463368, 6.553675, 16.231588], [5.202449, 8.079383, 16.91205], [1.727078, 5.790258, 17.769266], [3.48999, 5.843169, 0.828159], [5.23052, 7.393727, 1.376485], [5.223954, 5.088338, 2.473932], [3.481369, 5.949218, 4.108602], [3.481218, 3.629619, 3.564927], [1.779729, 4.286051, 12.93474], [3.474724, 5.956545, 11.845359], [5.149255, 7.565267, 11.210315], [5.218937, 5.182527, 10.430937], [3.476275, 6.769286, 9.593798], [3.476711, 4.410311, 8.82408], [5.213557, 5.970085, 8.084617], [3.478157, 7.529293, 7.275828], [3.478772, 5.18943, 6.507023], [5.217605, 6.725861, 5.765749], [5.221374, 4.418976, 4.952765], [5.16409, 1.88077, 14.020189], [6.943752, 3.343621, 14.57414], [5.152637, 4.955376, 15.455254], [5.199418, 2.651226, 16.246992], [6.94147, 4.196866, 16.92432], [3.46233, 1.88446, 17.75489], [5.231918, 1.951558, 0.840683], [6.969008, 3.510139, 1.382153], [6.963807, 1.193046, 2.474214], [5.218152, 2.058582, 4.099773], [5.21892, 7.510662, 3.55341], [3.469081, 8.256796, 12.898783], [5.184828, 2.094633, 11.821023], [6.952304, 3.623824, 11.265751], [6.953248, 1.275963, 10.413033], [5.22869, 2.888257, 9.593653], [5.215164, 8.314876, 8.837591], [6.955604, 2.07826, 8.078429], [5.223457, 3.641635, 7.277796], [5.217955, 1.300796, 6.498872], [6.95778, 2.840896, 5.766819], [6.958794, 0.531933, 4.944084], [6.943511, 5.588813, 14.181139], [1.673782, 7.303783, 14.459277], [6.943131, 8.843033, 15.398543], [6.941916, 6.568608, 16.265902], [1.723947, 8.079461, 16.912241], [5.197269, 5.790428, 17.76928], [6.96839, 5.84522, 0.83779], [1.750972, 7.393741, 1.376552], [1.746931, 5.08813, 2.473825], [6.959862, 5.946221, 4.107293], [6.959568, 3.62158, 3.556667], [5.159547, 4.287782, 12.935142], [6.954069, 6.108227, 12.014688], [1.799457, 7.565167, 11.208092], [1.731536, 5.182091, 10.430559], [6.954381, 6.764415, 9.587255], [6.955015, 4.42404, 8.861315], [1.741025, 5.970151, 8.084617], [6.95659, 7.533388, 7.262386], [6.957205, 5.192917, 6.509755], [1.741109, 6.725861, 5.765708], [1.739428, 4.418913, 4.952731]]}}, {"cell": "clean Σ9(221) tilt boundary", "dft_version": "0.2.0", "k_mesh": [5, 5, 2], "energy_eV": -561138.5082560682, "stress_GPa": [[1.4584, -0.0, 0.0], [-0.0, -0.1694, -0.0], [0.0, -0.0, -0.5328]], "total_site_moment_bohr_magnetons": 76.3, "start_made_by": "relaxation in the learned potential PET-OMat", "start_angstrom": {"symbols": ["Ni", "Ni", "Ni", "Ni", "Ni", "Ni", "Ni", "Ni", "Ni", "Ni", "Ni", "Ni", "Ni", "Ni", "Ni", "Ni", "Ni", "Ni", "Ni", "Ni", "Ni", "Ni", "Ni", "Ni", "Ni", "Ni", "Ni", "Ni", "Ni", "Ni", "Ni", "Ni", "Ni", "Ni", "Ni", "Ni", "Ni", "Ni", "Ni", "Ni", "Ni", "Ni", "Ni", "Ni", "Ni", "Ni", "Ni", "Ni", "Ni", "Ni", "Ni", "Ni", "Ni", "Ni", "Ni", "Ni", "Ni", "Ni", "Ni", "Ni", "Ni", "Ni", "Ni", "Ni", "Ni", "Ni", "Ni", "Ni", "Ni", "Ni", "Ni", "Ni", "Ni", "Ni", "Ni", "Ni", "Ni", "Ni", "Ni", "Ni", "Ni", "Ni", "Ni", "Ni", "Ni", "Ni", "Ni", "Ni", "Ni", "Ni", "Ni", "Ni", "Ni", "Ni", "Ni", "Ni"], "cell": [[7.378801, -0.0, -0.0], [0.0, 7.378801, -0.0], [0.0, 0.0, 19.057389]], "positions": [[3.07473, 4.954453, 14.376013], [4.304531, 1.265053, 15.427289], [3.07473, 3.251976, 15.909833], [4.304531, 5.379614, 16.408877], [3.07473, 7.372618, 17.054974], [4.304531, 2.057032, 17.678856], [3.07473, 4.133414, 18.191449], [4.304531, 6.157367, 18.790021], [0.61513, 0.814702, 0.331964], [1.84493, 2.904012, 0.885254], [0.61513, 4.940148, 1.484586], [1.84493, 6.964101, 2.083158], [0.61513, 1.661682, 2.595752], [1.84493, 3.724896, 3.219634], [0.61513, 5.717901, 3.86573], [1.84493, 0.466738, 4.364774], [1.84493, 6.941376, 13.893469], [3.07473, 1.690213, 13.394425], [1.84493, 3.683218, 12.748328], [3.07473, 5.746432, 12.124446], [1.84493, 0.444014, 11.611853], [3.07473, 2.467966, 11.013281], [1.84493, 4.504102, 10.413949], [3.07473, 6.593412, 9.860659], [1.84493, 1.250748, 9.261327], [3.07473, 3.2747, 8.662755], [1.84493, 5.351082, 8.150161], [3.07473, 0.035496, 7.526279], [1.84493, 2.0285, 6.880183], [3.07473, 4.156139, 6.381139], [1.84493, 6.143061, 5.898594], [3.07473, 2.453661, 4.847318], [5.534331, 4.954453, 14.376013], [6.764131, 1.265053, 15.427289], [5.534331, 3.251976, 15.909833], [6.764131, 5.379614, 16.408877], [5.534331, 7.372618, 17.054974], [6.764131, 2.057032, 17.678856], [5.534331, 4.133414, 18.191449], [6.764131, 6.157367, 18.790021], [3.07473, 0.814702, 0.331964], [4.304531, 2.904012, 0.885254], [3.07473, 4.940148, 1.484586], [4.304531, 6.964101, 2.083158], [3.07473, 1.661682, 2.595752], [4.304531, 3.724896, 3.219634], [3.07473, 5.717901, 3.86573], [4.304531, 0.466738, 4.364774], [4.304531, 6.941376, 13.893469], [5.534331, 1.690213, 13.394425], [4.304531, 3.683218, 12.748328], [5.534331, 5.746432, 12.124446], [4.304531, 0.444014, 11.611853], [5.534331, 2.467966, 11.013281], [4.304531, 4.504102, 10.413949], [5.534331, 6.593412, 9.860659], [4.304531, 1.250748, 9.261327], [5.534331, 3.2747, 8.662755], [4.304531, 5.351082, 8.150161], [5.534331, 0.035496, 7.526279], [4.304531, 2.0285, 6.880183], [5.534331, 4.156139, 6.381139], [4.304531, 6.143061, 5.898594], [5.534331, 2.453661, 4.847318], [0.61513, 4.954453, 14.376013], [1.84493, 1.265053, 15.427289], [0.61513, 3.251976, 15.909833], [1.84493, 5.379614, 16.408877], [0.61513, 7.372618, 17.054974], [1.84493, 2.057032, 17.678856], [0.61513, 4.133414, 18.191449], [1.84493, 6.157367, 18.790021], [5.534331, 0.814702, 0.331964], [6.764131, 2.904012, 0.885254], [5.534331, 4.940148, 1.484586], [6.764131, 6.964101, 2.083158], [5.534331, 1.661682, 2.595752], [6.764131, 3.724896, 3.219634], [5.534331, 5.717901, 3.86573], [6.764131, 0.466738, 4.364774], [6.764131, 6.941376, 13.893469], [0.61513, 1.690213, 13.394425], [6.764131, 3.683218, 12.748328], [0.61513, 5.746432, 12.124446], [6.764131, 0.444014, 11.611853], [0.61513, 2.467966, 11.013281], [6.764131, 4.504102, 10.413949], [0.61513, 6.593412, 9.860659], [6.764131, 1.250748, 9.261327], [0.61513, 3.2747, 8.662755], [6.764131, 5.351082, 8.150161], [0.61513, 0.035496, 7.526279], [6.764131, 2.0285, 6.880183], [0.61513, 4.156139, 6.381139], [6.764131, 6.143061, 5.898594], [0.61513, 2.453661, 4.847318]]}, "relaxed_by_dft_angstrom": {"symbols": ["Ni", "Ni", "Ni", "Ni", "Ni", "Ni", "Ni", "Ni", "Ni", "Ni", "Ni", "Ni", "Ni", "Ni", "Ni", "Ni", "Ni", "Ni", "Ni", "Ni", "Ni", "Ni", "Ni", "Ni", "Ni", "Ni", "Ni", "Ni", "Ni", "Ni", "Ni", "Ni", "Ni", "Ni", "Ni", "Ni", "Ni", "Ni", "Ni", "Ni", "Ni", "Ni", "Ni", "Ni", "Ni", "Ni", "Ni", "Ni", "Ni", "Ni", "Ni", "Ni", "Ni", "Ni", "Ni", "Ni", "Ni", "Ni", "Ni", "Ni", "Ni", "Ni", "Ni", "Ni", "Ni", "Ni", "Ni", "Ni", "Ni", "Ni", "Ni", "Ni", "Ni", "Ni", "Ni", "Ni", "Ni", "Ni", "Ni", "Ni", "Ni", "Ni", "Ni", "Ni", "Ni", "Ni", "Ni", "Ni", "Ni", "Ni", "Ni", "Ni", "Ni", "Ni", "Ni", "Ni"], "cell": [[7.378801, 0.0, 0.0], [0.0, 7.378801, 0.0], [0.0, 0.0, 19.057389]], "positions": [[3.07473, 4.957067, 14.374823], [4.304531, 1.267666, 15.428479], [3.07473, 3.258985, 15.918489], [4.304531, 5.375549, 16.419784], [3.07473, 7.376169, 17.06123], [4.304531, 2.056796, 17.678115], [3.07473, 4.130511, 18.196071], [4.304531, 6.160526, 18.795124], [0.61513, 0.817953, 0.330651], [1.84493, 2.90076, 0.886568], [0.61513, 4.936989, 1.479484], [1.84493, 6.967003, 2.078536], [0.61513, 1.661918, 2.596492], [1.84493, 3.721346, 3.213377], [0.61513, 5.721965, 3.854824], [1.84493, 0.459728, 4.356119], [1.84493, 6.948386, 13.884813], [3.07473, 1.686149, 13.383518], [1.84493, 3.686769, 12.742072], [3.07473, 5.746197, 12.125187], [1.84493, 0.441111, 11.607231], [3.07473, 2.471125, 11.008178], [1.84493, 4.507354, 10.415262], [3.07473, 6.590161, 9.859345], [1.84493, 1.247589, 9.266429], [3.07473, 3.277603, 8.667377], [1.84493, 5.351318, 8.149421], [3.07473, 0.031945, 7.532536], [1.84493, 2.032565, 6.891089], [3.07473, 4.149129, 6.389794], [1.84493, 6.140448, 5.899784], [3.07473, 2.451047, 4.846129], [5.534331, 4.957067, 14.374823], [6.764131, 1.267666, 15.428479], [5.534331, 3.258985, 15.918489], [6.764131, 5.375549, 16.419784], [5.534331, 7.376169, 17.06123], [6.764131, 2.056796, 17.678115], [5.534331, 4.130511, 18.196071], [6.764131, 6.160526, 18.795124], [3.07473, 0.817953, 0.330651], [4.304531, 2.90076, 0.886568], [3.07473, 4.936989, 1.479484], [4.304531, 6.967003, 2.078536], [3.07473, 1.661918, 2.596492], [4.304531, 3.721346, 3.213377], [3.07473, 5.721965, 3.854824], [4.304531, 0.459728, 4.356119], [4.304531, 6.948386, 13.884813], [5.534331, 1.686149, 13.383518], [4.304531, 3.686769, 12.742072], [5.534331, 5.746197, 12.125187], [4.304531, 0.441111, 11.607231], [5.534331, 2.471125, 11.008178], [4.304531, 4.507354, 10.415262], [5.534331, 6.590161, 9.859345], [4.304531, 1.247589, 9.266429], [5.534331, 3.277603, 8.667377], [4.304531, 5.351318, 8.149421], [5.534331, 0.031945, 7.532536], [4.304531, 2.032565, 6.891089], [5.534331, 4.149129, 6.389794], [4.304531, 6.140448, 5.899784], [5.534331, 2.451047, 4.846129], [0.61513, 4.957067, 14.374823], [1.84493, 1.267666, 15.428479], [0.61513, 3.258985, 15.918489], [1.84493, 5.375549, 16.419784], [0.61513, 7.376169, 17.06123], [1.84493, 2.056796, 17.678115], [0.61513, 4.130511, 18.196071], [1.84493, 6.160526, 18.795124], [5.534331, 0.817953, 0.330651], [6.764131, 2.90076, 0.886568], [5.534331, 4.936989, 1.479484], [6.764131, 6.967003, 2.078536], [5.534331, 1.661918, 2.596492], [6.764131, 3.721346, 3.213377], [5.534331, 5.721965, 3.854824], [6.764131, 0.459728, 4.356119], [6.764131, 6.948386, 13.884813], [0.61513, 1.686149, 13.383518], [6.764131, 3.686769, 12.742072], [0.61513, 5.746197, 12.125187], [6.764131, 0.441111, 11.607231], [0.61513, 2.471125, 11.008178], [6.764131, 4.507354, 10.415262], [0.61513, 6.590161, 9.859345], [6.764131, 1.247589, 9.266429], [0.61513, 3.277603, 8.667377], [6.764131, 5.351318, 8.149421], [0.61513, 0.031945, 7.532536], [6.764131, 2.032565, 6.891089], [0.61513, 4.149129, 6.389794], [6.764131, 6.140448, 5.899784], [0.61513, 2.451047, 4.846129]]}}, {"cell": "Σ9(221) tilt boundary with one Nb", "site": "in place of one Ni, 0.4 Å from site 2, with like sites only 2.46 Å apart, 11 neighbours at 2.32–2.77 Å and the next at 3.08, -0.2 µB", "energy_from_the_grain_eV": -0.719, "dft_version": "0.2.0", "k_mesh": [5, 5, 2], "energy_eV": -559857.7906785237, "stress_GPa": [[0.5202, -0.0, -0.0], [-0.0, -1.3123, 0.1958], [-0.0, 0.1958, -1.474]], "total_site_moment_bohr_magnetons": 72.71, "start_made_by": "relaxation in the learned potential PET-OMat", "start_angstrom": {"symbols": ["Ni", "Ni", "Ni", "Ni", "Ni", "Ni", "Ni", "Ni", "Ni", "Ni", "Ni", "Ni", "Ni", "Ni", "Ni", "Ni", "Ni", "Ni", "Ni", "Ni", "Ni", "Ni", "Ni", "Ni", "Ni", "Ni", "Ni", "Ni", "Ni", "Ni", "Ni", "Ni", "Ni", "Ni", "Ni", "Ni", "Ni", "Ni", "Ni", "Ni", "Ni", "Ni", "Ni", "Ni", "Ni", "Ni", "Ni", "Ni", "Ni", "Ni", "Ni", "Ni", "Ni", "Ni", "Ni", "Ni", "Ni", "Ni", "Ni", "Ni", "Ni", "Ni", "Ni", "Ni", "Ni", "Ni", "Nb", "Ni", "Ni", "Ni", "Ni", "Ni", "Ni", "Ni", "Ni", "Ni", "Ni", "Ni", "Ni", "Ni", "Ni", "Ni", "Ni", "Ni", "Ni", "Ni", "Ni", "Ni", "Ni", "Ni", "Ni", "Ni", "Ni", "Ni", "Ni", "Ni"], "cell": [[7.378801, 0.0, 0.0], [0.0, 7.378801, 0.0], [0.0, 0.0, 19.057389]], "positions": [[3.066701, 4.994887, 14.39764], [4.305475, 1.198877, 15.477587], [3.09092, 3.222655, 15.9082], [4.305475, 5.363509, 16.446776], [3.095601, 7.358057, 17.154517], [4.305475, 2.044436, 17.710076], [3.074133, 4.107183, 18.201085], [4.305475, 6.121293, 18.844269], [0.616074, 0.805996, 0.346689], [1.843406, 2.888162, 0.886448], [0.616074, 4.914404, 1.511217], [1.84341, 6.949102, 2.100795], [0.616074, 1.653746, 2.602107], [1.845751, 3.703231, 3.231066], [0.616074, 5.701963, 3.880139], [1.844918, 0.454956, 4.358058], [1.885038, 7.00221, 13.743172], [3.081443, 1.748047, 13.427729], [1.829174, 3.725099, 12.787882], [3.081346, 5.754455, 12.103094], [1.853475, 0.485972, 11.559533], [3.073728, 2.514293, 11.029956], [1.847564, 4.528493, 10.405667], [3.079635, 6.61397, 9.849778], [1.846799, 1.285294, 9.263881], [3.076199, 3.30326, 8.666781], [1.84706, 5.371189, 8.14178], [3.07683, 0.060035, 7.538022], [1.845834, 2.060149, 6.901892], [3.076624, 4.165289, 6.378646], [1.846747, 6.160455, 5.911555], [3.07591, 2.43816, 4.863475], [5.544248, 4.994887, 14.39764], [6.719829, 1.09051, 15.452756], [5.520029, 3.222655, 15.9082], [6.755485, 5.38066, 16.452316], [5.515348, 7.358057, 17.154517], [6.76832, 2.043552, 17.671002], [5.536816, 4.107183, 18.201085], [6.767399, 6.126368, 18.835557], [3.078316, 0.797122, 0.37229], [4.305475, 2.889144, 0.905422], [3.073022, 4.912315, 1.507122], [4.305475, 6.944416, 2.111692], [3.074744, 1.654413, 2.611761], [4.305475, 3.706648, 3.236344], [3.075074, 5.704975, 3.878919], [4.305475, 0.455581, 4.364069], [4.305475, 6.968009, 13.859299], [5.529506, 1.748047, 13.427729], [4.305475, 3.730045, 12.757108], [5.529603, 5.754455, 12.103094], [4.305475, 0.478548, 11.619282], [5.537222, 2.514293, 11.029956], [4.305475, 4.526559, 10.406084], [5.531314, 6.61397, 9.849778], [4.305475, 1.281303, 9.284768], [5.534751, 3.30326, 8.666781], [4.305475, 5.370741, 8.146388], [5.534119, 0.060035, 7.538022], [4.305475, 2.057402, 6.907814], [5.534325, 4.165289, 6.378646], [4.305475, 6.159604, 5.913948], [5.53504, 2.43816, 4.863475], [0.616074, 5.177665, 14.350747], [1.89112, 1.09051, 15.452756], [0.616074, 3.193589, 15.596873], [1.855464, 5.38066, 16.452316], [0.616074, 7.349252, 17.125091], [1.84263, 2.043552, 17.671002], [0.616074, 4.104879, 18.164413], [1.843551, 6.126368, 18.835557], [5.532633, 0.797122, 0.37229], [6.767544, 2.888162, 0.886448], [5.537928, 4.912315, 1.507122], [6.767539, 6.949102, 2.100795], [5.536206, 1.654413, 2.611761], [6.765199, 3.703231, 3.231066], [5.535875, 5.704975, 3.878919], [6.766031, 0.454956, 4.358058], [6.725911, 7.00221, 13.743172], [0.616074, 1.674154, 13.385413], [6.781776, 3.725099, 12.787882], [0.616074, 5.776912, 12.061789], [6.757475, 0.485972, 11.559533], [0.616074, 2.514356, 11.020612], [6.763385, 4.528493, 10.405667], [0.616074, 6.620167, 9.82915], [6.76415, 1.285294, 9.263881], [0.616074, 3.30682, 8.665651], [6.763889, 5.371189, 8.14178], [0.616074, 0.061893, 7.52783], [6.765116, 2.060149, 6.901892], [0.616074, 4.165363, 6.375429], [6.764202, 6.160455, 5.911555], [0.616074, 2.437213, 4.858959]]}, "relaxed_by_dft_angstrom": {"symbols": ["Ni", "Ni", "Ni", "Ni", "Ni", "Ni", "Ni", "Ni", "Ni", "Ni", "Ni", "Ni", "Ni", "Ni", "Ni", "Ni", "Ni", "Ni", "Ni", "Ni", "Ni", "Ni", "Ni", "Ni", "Ni", "Ni", "Ni", "Ni", "Ni", "Ni", "Ni", "Ni", "Ni", "Ni", "Ni", "Ni", "Ni", "Ni", "Ni", "Ni", "Ni", "Ni", "Ni", "Ni", "Ni", "Ni", "Ni", "Ni", "Ni", "Ni", "Ni", "Ni", "Ni", "Ni", "Ni", "Ni", "Ni", "Ni", "Ni", "Ni", "Ni", "Ni", "Ni", "Ni", "Ni", "Ni", "Nb", "Ni", "Ni", "Ni", "Ni", "Ni", "Ni", "Ni", "Ni", "Ni", "Ni", "Ni", "Ni", "Ni", "Ni", "Ni", "Ni", "Ni", "Ni", "Ni", "Ni", "Ni", "Ni", "Ni", "Ni", "Ni", "Ni", "Ni", "Ni", "Ni"], "cell": [[7.378801, 0.0, 0.0], [0.0, 7.378801, 0.0], [0.0, 0.0, 19.057389]], "positions": [[3.065199, 4.983324, 14.40114], [4.305475, 1.22705, 15.469723], [3.094156, 3.234593, 15.942441], [4.305475, 5.358456, 16.450978], [3.097604, 7.362912, 17.138276], [4.305475, 2.043324, 17.714579], [3.074698, 4.111362, 18.21716], [4.305475, 6.130506, 18.837598], [0.616074, 0.804991, 0.338996], [1.841419, 2.885089, 0.889846], [0.616074, 4.920695, 1.509278], [1.842934, 6.950361, 2.098597], [0.616074, 1.648834, 2.601732], [1.845271, 3.702547, 3.227607], [0.616074, 5.700824, 3.876843], [1.844498, 0.455109, 4.361271], [1.880001, 6.99897, 13.762733], [3.083145, 1.738872, 13.410413], [1.8291, 3.722874, 12.780619], [3.081614, 5.757414, 12.110039], [1.854585, 0.480583, 11.564545], [3.073402, 2.510763, 11.025748], [1.847197, 4.529024, 10.407525], [3.079275, 6.614569, 9.851162], [1.847406, 1.282394, 9.261373], [3.075785, 3.302357, 8.666579], [1.846781, 5.37231, 8.143814], [3.076661, 0.058721, 7.536316], [1.846069, 2.060656, 6.900318], [3.076286, 4.165497, 6.380855], [1.846869, 6.157379, 5.909668], [3.075712, 2.440078, 4.861736], [5.54575, 4.983324, 14.40114], [6.709303, 1.106953, 15.444254], [5.516793, 3.234593, 15.942441], [6.752056, 5.377967, 16.456084], [5.513345, 7.362912, 17.138276], [6.76944, 2.044493, 17.675713], [5.536251, 4.111362, 18.21716], [6.76719, 6.133164, 18.827247], [3.07911, 0.794219, 0.369188], [4.305475, 2.885561, 0.909832], [3.072656, 4.915776, 1.50682], [4.305475, 6.946278, 2.109305], [3.073631, 1.651404, 2.611967], [4.305475, 3.706061, 3.233764], [3.075366, 5.703942, 3.878295], [4.305475, 0.455892, 4.366191], [4.305475, 6.963358, 13.876957], [5.527804, 1.738872, 13.410413], [4.305475, 3.727575, 12.752054], [5.529336, 5.757414, 12.110039], [4.305475, 0.473781, 11.618541], [5.537547, 2.510763, 11.025748], [4.305475, 4.528119, 10.407176], [5.531675, 6.614569, 9.851162], [4.305475, 1.279116, 9.280932], [5.535164, 3.302357, 8.666579], [4.305475, 5.371279, 8.146802], [5.534289, 0.058721, 7.536316], [4.305475, 2.057236, 6.906367], [5.534663, 4.165497, 6.380855], [4.305475, 6.157692, 5.912546], [5.535237, 2.440078, 4.861736], [0.616074, 5.1689, 14.352186], [1.901647, 1.106953, 15.444254], [0.616074, 3.187837, 15.559269], [1.858893, 5.377967, 16.456084], [0.616074, 7.34734, 17.10183], [1.841509, 2.044493, 17.675713], [0.616074, 4.109981, 18.173682], [1.84376, 6.133164, 18.827247], [5.53184, 0.794219, 0.369188], [6.76953, 2.885089, 0.889846], [5.538294, 4.915776, 1.50682], [6.768016, 6.950361, 2.098597], [5.537318, 1.651404, 2.611967], [6.765678, 3.702547, 3.227607], [5.535583, 5.703942, 3.878295], [6.766452, 0.455109, 4.361271], [6.730948, 6.99897, 13.762733], [0.616074, 1.673557, 13.385097], [6.78185, 3.722874, 12.780619], [0.616074, 5.779916, 12.064854], [6.756364, 0.480583, 11.564545], [0.616074, 2.505782, 11.017119], [6.763753, 4.529024, 10.407525], [0.616074, 6.62126, 9.833657], [6.763543, 1.282394, 9.261373], [0.616074, 3.305276, 8.667411], [6.764168, 5.37231, 8.143814], [0.616074, 0.060496, 7.526884], [6.764881, 2.060656, 6.900318], [0.616074, 4.165216, 6.379651], [6.76408, 6.157379, 5.909668], [0.616074, 2.439982, 4.857252]]}}, {"cell": "Σ9(221) tilt boundary with one Nb", "site": "in place of one Ni, 0.2 Å from site 3, with like sites only 2.46 Å apart, 13 neighbours at 2.46–3.14 Å and the next at 3.57, -0.2 µB", "energy_from_the_grain_eV": -0.391, "dft_version": "0.2.0", "k_mesh": [5, 5, 2], "energy_eV": -559857.4478424584, "stress_GPa": [[0.1846, -0.0, -0.0], [-0.0, -0.9685, 0.4275], [-0.0, 0.4275, -2.0264]], "total_site_moment_bohr_magnetons": 72.8, "start_made_by": "relaxation in the learned potential PET-OMat", "start_angstrom": {"symbols": ["Ni", "Ni", "Ni", "Ni", "Ni", "Ni", "Ni", "Ni", "Ni", "Ni", "Ni", "Ni", "Ni", "Ni", "Ni", "Ni", "Ni", "Ni", "Ni", "Ni", "Ni", "Ni", "Ni", "Ni", "Ni", "Ni", "Ni", "Ni", "Nb", "Ni", "Ni", "Ni", "Ni", "Ni", "Ni", "Ni", "Ni", "Ni", "Ni", "Ni", "Ni", "Ni", "Ni", "Ni", "Ni", "Ni", "Ni", "Ni", "Ni", "Ni", "Ni", "Ni", "Ni", "Ni", "Ni", "Ni", "Ni", "Ni", "Ni", "Ni", "Ni", "Ni", "Ni", "Ni", "Ni", "Ni", "Ni", "Ni", "Ni", "Ni", "Ni", "Ni", "Ni", "Ni", "Ni", "Ni", "Ni", "Ni", "Ni", "Ni", "Ni", "Ni", "Ni", "Ni", "Ni", "Ni", "Ni", "Ni", "Ni", "Ni", "Ni", "Ni", "Ni", "Ni", "Ni", "Ni"], "cell": [[7.378801, 0.0, 0.0], [0.0, 7.378801, 0.0], [0.0, 0.0, 19.057389]], "positions": [[3.077447, 4.938406, 14.384947], [4.306596, 1.289108, 15.427228], [3.076871, 3.271581, 15.93462], [4.305686, 5.403251, 16.412718], [3.076039, 7.401201, 17.050951], [4.306675, 2.077129, 17.678883], [3.076487, 4.15961, 18.18791], [4.304961, 6.193582, 18.782518], [0.615316, 0.842499, 0.319818], [1.845874, 2.935258, 0.870297], [0.617081, 4.978951, 1.458593], [1.845874, 6.991029, 2.058801], [0.615845, 1.694553, 2.563948], [1.845874, 3.773775, 3.175155], [0.619016, 5.759799, 3.870738], [1.845874, 0.509729, 4.322659], [1.845874, 6.928451, 13.935354], [3.076415, 1.660316, 13.38966], [1.845874, 3.65889, 12.763218], [3.074115, 5.715607, 12.156363], [1.845874, 0.401385, 11.657556], [3.076382, 2.443111, 11.031724], [1.845874, 4.464422, 10.435437], [3.075984, 6.538094, 9.906346], [1.845874, 1.202815, 9.332724], [3.077289, 3.238165, 8.666683], [1.845874, 5.29977, 8.172701], [3.112199, -0.050418, 7.634871], [1.845874, 1.896371, 6.806551], [3.080154, 4.18973, 6.37854], [1.845874, 6.219288, 5.923055], [3.110524, 2.516869, 4.768874], [5.535275, 4.945136, 14.383827], [6.763954, 1.289108, 15.427228], [5.535275, 3.272508, 15.93025], [6.764863, 5.403251, 16.412718], [5.535275, 7.401448, 17.055856], [6.763874, 2.077129, 17.678883], [5.535275, 4.160827, 18.184361], [6.765589, 6.193582, 18.782518], [3.076433, 0.842499, 0.319818], [4.307663, 2.935583, 0.872119], [3.074667, 4.978951, 1.458593], [4.303596, 6.999567, 2.081771], [3.075904, 1.694553, 2.563948], [4.318014, 3.792454, 3.16674], [3.072733, 5.759799, 3.870738], [4.305823, 0.499952, 4.358693], [4.304746, 6.934464, 13.913952], [5.535275, 1.657033, 13.384724], [4.306806, 3.65969, 12.765732], [5.535275, 5.728173, 12.15345], [4.303997, 0.410618, 11.62545], [5.535275, 2.44236, 11.030085], [4.313202, 4.477184, 10.451935], [5.535275, 6.554488, 9.882942], [4.305654, 1.223184, 9.296471], [5.535275, 3.23028, 8.683177], [4.319784, 5.285461, 8.178724], [5.535275, 0.00426, 7.586836], [4.324262, 2.001756, 6.865992], [5.535275, 4.160954, 6.401041], [4.31973, 6.189465, 5.920765], [5.535275, 2.516763, 4.814958], [0.614302, 4.938406, 14.384947], [1.845874, 1.294721, 15.428715], [0.614878, 3.271581, 15.93462], [1.845874, 5.40269, 16.411137], [0.61571, 7.401201, 17.050951], [1.845874, 2.077968, 17.677808], [0.615262, 4.15961, 18.18791], [1.845874, 6.190162, 18.775656], [5.535275, 0.843729, 0.331384], [6.762886, 2.935583, 0.872119], [5.535275, 4.987079, 1.448428], [6.766954, 6.999567, 2.081771], [5.535275, 1.701213, 2.588968], [6.752536, 3.792454, 3.16674], [5.535275, 5.769515, 3.862103], [6.764726, 0.499952, 4.358693], [6.765804, 6.934464, 13.913952], [0.615334, 1.660316, 13.38966], [6.763744, 3.65969, 12.765732], [0.617633, 5.715607, 12.156363], [6.766553, 0.410618, 11.62545], [0.615367, 2.443111, 11.031724], [6.757348, 4.477184, 10.451935], [0.615765, 6.538094, 9.906346], [6.764895, 1.223184, 9.296471], [0.61446, 3.238165, 8.666683], [6.750765, 5.285461, 8.178724], [0.579549, -0.050418, 7.634871], [6.746288, 2.001756, 6.865992], [0.611595, 4.18973, 6.37854], [6.75082, 6.189465, 5.920765], [0.581225, 2.516869, 4.768874]]}, "relaxed_by_dft_angstrom": {"symbols": ["Ni", "Ni", "Ni", "Ni", "Ni", "Ni", "Ni", "Ni", "Ni", "Ni", "Ni", "Ni", "Ni", "Ni", "Ni", "Ni", "Ni", "Ni", "Ni", "Ni", "Ni", "Ni", "Ni", "Ni", "Ni", "Ni", "Ni", "Ni", "Nb", "Ni", "Ni", "Ni", "Ni", "Ni", "Ni", "Ni", "Ni", "Ni", "Ni", "Ni", "Ni", "Ni", "Ni", "Ni", "Ni", "Ni", "Ni", "Ni", "Ni", "Ni", "Ni", "Ni", "Ni", "Ni", "Ni", "Ni", "Ni", "Ni", "Ni", "Ni", "Ni", "Ni", "Ni", "Ni", "Ni", "Ni", "Ni", "Ni", "Ni", "Ni", "Ni", "Ni", "Ni", "Ni", "Ni", "Ni", "Ni", "Ni", "Ni", "Ni", "Ni", "Ni", "Ni", "Ni", "Ni", "Ni", "Ni", "Ni", "Ni", "Ni", "Ni", "Ni", "Ni", "Ni", "Ni", "Ni"], "cell": [[7.378801, 0.0, 0.0], [0.0, 7.378801, 0.0], [0.0, 0.0, 19.057389]], "positions": [[3.077313, 4.939951, 14.385277], [4.307316, 1.291685, 15.427381], [3.077385, 3.273553, 15.93459], [4.305499, 5.404384, 16.412243], [3.075729, 7.403237, 17.050379], [4.306931, 2.079573, 17.679611], [3.076549, 4.160761, 18.189313], [4.305491, 6.194159, 18.782991], [0.615612, 0.84442, 0.319693], [1.845874, 2.936068, 0.871711], [0.617629, 4.978121, 1.463473], [1.845874, 6.992568, 2.05503], [0.615559, 1.697641, 2.566861], [1.845874, 3.767784, 3.180984], [0.623022, 5.758513, 3.868433], [1.845874, 0.512164, 4.320198], [1.845874, 6.929324, 13.931713], [3.077065, 1.661003, 13.387897], [1.845874, 3.660135, 12.763952], [3.073595, 5.718008, 12.154569], [1.845874, 0.403332, 11.656796], [3.075904, 2.443658, 11.028324], [1.845874, 4.465676, 10.437118], [3.076257, 6.541539, 9.905868], [1.845874, 1.203039, 9.327588], [3.073352, 3.24277, 8.670842], [1.845874, 5.308567, 8.178085], [3.11979, -0.057152, 7.629579], [1.845874, 1.864095, 6.781433], [3.077922, 4.188631, 6.391852], [1.845874, 6.217543, 5.922426], [3.113733, 2.521327, 4.776677], [5.535275, 4.94485, 14.383268], [6.763233, 1.291685, 15.427381], [5.535275, 3.27563, 15.930977], [6.765051, 5.404384, 16.412243], [5.535275, 7.403353, 17.055868], [6.763619, 2.079573, 17.679611], [5.535275, 4.162372, 18.185308], [6.765059, 6.194159, 18.782991], [3.076136, 0.84442, 0.319693], [4.307553, 2.93673, 0.87399], [3.074119, 4.978121, 1.463473], [4.302011, 7.001913, 2.07975], [3.07619, 1.697641, 2.566861], [4.323442, 3.790911, 3.170074], [3.068727, 5.758513, 3.868433], [4.303418, 0.497046, 4.358026], [4.304478, 6.934934, 13.914182], [5.535275, 1.659402, 13.384346], [4.305828, 3.662073, 12.763381], [5.535275, 5.729011, 12.152907], [4.303647, 0.412268, 11.62749], [5.535275, 2.441914, 11.027667], [4.314289, 4.47885, 10.452625], [5.535275, 6.555469, 9.881642], [4.306919, 1.221469, 9.293024], [5.535275, 3.230066, 8.683053], [4.322765, 5.282001, 8.178214], [5.535275, -0.000121, 7.579673], [4.32236, 2.004238, 6.872541], [5.535275, 4.151731, 6.399911], [4.320119, 6.178379, 5.915137], [5.535275, 2.501889, 4.820646], [0.614436, 4.939951, 14.385277], [1.845874, 1.296598, 15.427482], [0.614363, 3.273553, 15.93459], [1.845874, 5.403375, 16.41208], [0.61602, 7.403237, 17.050379], [1.845874, 2.079303, 17.678255], [0.615199, 4.160761, 18.189313], [1.845874, 6.189692, 18.775982], [5.535275, 0.844689, 0.329349], [6.762997, 2.93673, 0.87399], [5.535275, 4.987459, 1.450297], [6.768539, 7.001913, 2.07975], [5.535275, 1.700624, 2.587142], [6.747108, 3.790911, 3.170074], [5.535275, 5.772733, 3.856304], [6.767132, 0.497046, 4.358026], [6.766072, 6.934934, 13.914182], [0.614683, 1.661003, 13.387897], [6.764722, 3.662073, 12.763381], [0.618154, 5.718008, 12.154569], [6.766903, 0.412268, 11.62749], [0.615845, 2.443658, 11.028324], [6.75626, 4.47885, 10.452625], [0.615492, 6.541539, 9.905868], [6.76363, 1.221469, 9.293024], [0.618397, 3.24277, 8.670842], [6.747784, 5.282001, 8.178214], [0.571958, -0.057152, 7.629579], [6.74819, 2.004238, 6.872541], [0.613827, 4.188631, 6.391852], [6.750431, 6.178379, 5.915137], [0.578016, 2.521327, 4.776677]]}}, {"cell": "Σ9(221) tilt boundary with one Nb", "site": "in place of one Ni, 0.1 Å from site 6, with like sites only 2.45 Å apart, 12 neighbours at 2.48–2.60 Å and the next at 3.36", "energy_from_the_grain_eV": -0.338, "dft_version": "0.2.0", "k_mesh": [5, 5, 2], "energy_eV": -559857.4070675202, "stress_GPa": [[0.1193, -0.0, -0.0], [-0.0, -1.3564, 0.3018], [-0.0, 0.3018, -1.6031]], "total_site_moment_bohr_magnetons": 72.63, "start_made_by": "relaxation in the learned potential PET-OMat", "start_angstrom": {"symbols": ["Ni", "Ni", "Ni", "Ni", "Ni", "Ni", "Ni", "Ni", "Ni", "Ni", "Ni", "Ni", "Ni", "Ni", "Ni", "Ni", "Ni", "Ni", "Ni", "Ni", "Ni", "Ni", "Ni", "Ni", "Ni", "Ni", "Ni", "Ni", "Ni", "Ni", "Ni", "Ni", "Ni", "Ni", "Ni", "Ni", "Ni", "Ni", "Ni", "Ni", "Ni", "Ni", "Ni", "Ni", "Ni", "Ni", "Ni", "Ni", "Ni", "Ni", "Ni", "Ni", "Nb", "Ni", "Ni", "Ni", "Ni", "Ni", "Ni", "Ni", "Ni", "Ni", "Ni", "Ni", "Ni", "Ni", "Ni", "Ni", "Ni", "Ni", "Ni", "Ni", "Ni", "Ni", "Ni", "Ni", "Ni", "Ni", "Ni", "Ni", "Ni", "Ni", "Ni", "Ni", "Ni", "Ni", "Ni", "Ni", "Ni", "Ni", "Ni", "Ni", "Ni", "Ni", "Ni", "Ni"], "cell": [[7.378801, 0.0, 0.0], [0.0, 7.378801, 0.0], [0.0, 0.0, 19.057389]], "positions": [[3.063643, 4.914709, 14.382091], [4.305475, 1.263552, 15.480212], [3.070897, 3.236187, 15.943668], [4.305475, 5.343758, 16.431211], [3.078629, 7.348588, 17.08186], [4.305475, 2.042842, 17.706154], [3.074911, 4.11524, 18.211726], [4.305475, 6.140535, 18.811255], [0.616074, 0.801799, 0.343233], [1.84519, 2.889514, 0.893228], [0.616074, 4.921883, 1.487999], [1.84586, 6.952537, 2.085571], [0.616074, 1.653818, 2.597237], [1.844879, 3.710807, 3.220062], [0.616074, 5.709863, 3.860317], [1.846053, 0.455679, 4.345115], [1.8594, 6.958408, 13.871643], [3.051261, 1.780491, 13.476979], [1.818879, 3.696367, 12.733833], [3.060263, 5.721515, 12.1309], [1.828332, 0.478609, 11.613891], [3.054421, 2.539286, 10.987763], [1.829175, 4.559544, 10.390247], [3.065144, 6.609046, 9.837592], [1.84829, 1.275151, 9.264235], [3.074807, 3.312949, 8.650103], [1.835568, 5.364311, 8.116598], [3.074964, 0.056556, 7.522583], [1.847811, 2.056743, 6.894588], [3.076776, 4.166867, 6.362011], [1.844619, 6.16029, 5.895099], [3.072163, 2.442219, 4.844789], [5.547307, 4.914709, 14.382091], [6.77443, 1.224536, 15.466608], [5.540052, 3.236187, 15.943668], [6.764795, 5.356281, 16.429889], [5.53232, 7.348588, 17.08186], [6.768231, 2.03975, 17.692466], [5.536038, 4.11524, 18.211726], [6.764205, 6.139706, 18.811425], [3.074728, 0.801685, 0.342219], [4.305475, 2.890204, 0.900204], [3.075553, 4.922949, 1.492682], [4.305475, 6.953787, 2.086388], [3.075189, 1.653665, 2.597472], [4.305475, 3.711609, 3.222085], [3.076006, 5.710197, 3.863831], [4.305475, 0.45914, 4.348983], [4.305475, 6.909832, 14.011455], [5.559688, 1.780491, 13.476979], [4.305475, 3.699666, 12.720609], [5.550686, 5.721515, 12.1309], [4.305475, 0.485324, 11.706166], [5.556529, 2.539286, 10.987763], [4.305475, 4.549689, 10.394934], [5.545806, 6.609046, 9.837592], [4.305475, 1.288835, 9.241896], [5.536142, 3.312949, 8.650103], [4.305475, 5.376004, 8.131536], [5.535985, 0.056556, 7.522583], [4.305475, 2.059264, 6.871619], [5.534173, 4.166867, 6.362011], [4.305475, 6.161595, 5.897989], [5.538786, 2.442219, 4.844789], [0.616074, 4.976201, 14.376856], [1.83652, 1.224536, 15.466608], [0.616074, 3.242636, 15.902101], [1.846155, 5.356281, 16.429889], [0.616074, 7.346089, 17.093561], [1.842718, 2.03975, 17.692466], [0.616074, 4.112996, 18.197378], [1.846745, 6.139706, 18.811425], [5.536222, 0.801685, 0.342219], [6.765759, 2.889514, 0.893228], [5.535397, 4.922949, 1.492682], [6.76509, 6.952537, 2.085571], [5.535761, 1.653665, 2.597472], [6.76607, 3.710807, 3.220062], [5.534943, 5.710197, 3.863831], [6.764896, 0.455679, 4.345115], [6.751549, 6.958408, 13.871643], [0.616074, 1.700876, 13.415245], [6.792071, 3.696367, 12.733833], [0.616074, 5.770496, 12.117906], [6.782618, 0.478609, 11.613891], [0.616074, 2.507172, 10.992817], [6.781774, 4.559544, 10.390247], [0.616074, 6.626166, 9.840874], [6.762659, 1.275151, 9.264235], [0.616074, 3.302367, 8.655959], [6.775382, 5.364311, 8.116598], [0.616074, 0.059145, 7.523034], [6.763139, 2.056743, 6.894588], [0.616074, 4.159093, 6.356696], [6.766331, 6.16029, 5.895099], [0.616074, 2.43654, 4.848336]]}, "relaxed_by_dft_angstrom": {"symbols": ["Ni", "Ni", "Ni", "Ni", "Ni", "Ni", "Ni", "Ni", "Ni", "Ni", "Ni", "Ni", "Ni", "Ni", "Ni", "Ni", "Ni", "Ni", "Ni", "Ni", "Ni", "Ni", "Ni", "Ni", "Ni", "Ni", "Ni", "Ni", "Ni", "Ni", "Ni", "Ni", "Ni", "Ni", "Ni", "Ni", "Ni", "Ni", "Ni", "Ni", "Ni", "Ni", "Ni", "Ni", "Ni", "Ni", "Ni", "Ni", "Ni", "Ni", "Ni", "Ni", "Nb", "Ni", "Ni", "Ni", "Ni", "Ni", "Ni", "Ni", "Ni", "Ni", "Ni", "Ni", "Ni", "Ni", "Ni", "Ni", "Ni", "Ni", "Ni", "Ni", "Ni", "Ni", "Ni", "Ni", "Ni", "Ni", "Ni", "Ni", "Ni", "Ni", "Ni", "Ni", "Ni", "Ni", "Ni", "Ni", "Ni", "Ni", "Ni", "Ni", "Ni", "Ni", "Ni", "Ni"], "cell": [[7.378801, 0.0, 0.0], [0.0, 7.378801, 0.0], [0.0, 0.0, 19.057389]], "positions": [[3.066031, 4.921373, 14.380249], [4.305475, 1.263286, 15.471495], [3.069209, 3.235023, 15.936099], [4.305475, 5.341849, 16.431142], [3.079502, 7.349512, 17.080749], [4.305475, 2.043888, 17.700891], [3.073751, 4.114267, 18.208569], [4.305475, 6.139318, 18.809526], [0.616074, 0.801065, 0.342558], [1.844768, 2.888422, 0.893292], [0.616074, 4.922323, 1.487334], [1.84632, 6.95252, 2.085139], [0.616074, 1.653107, 2.597709], [1.84521, 3.711646, 3.219403], [0.616074, 5.71012, 3.859304], [1.84545, 0.456913, 4.347286], [1.860334, 6.955833, 13.879282], [3.042937, 1.789712, 13.482498], [1.816861, 3.697656, 12.735846], [3.058808, 5.722001, 12.127001], [1.829365, 0.477082, 11.610348], [3.051915, 2.537947, 10.988727], [1.827944, 4.559428, 10.394586], [3.064382, 6.60694, 9.836624], [1.845635, 1.275305, 9.260944], [3.075457, 3.310871, 8.651414], [1.834506, 5.362091, 8.119719], [3.075058, 0.054157, 7.524898], [1.848569, 2.053791, 6.891942], [3.076976, 4.167208, 6.36679], [1.845343, 6.158941, 5.894317], [3.072871, 2.444213, 4.844456], [5.544918, 4.921373, 14.380249], [6.774779, 1.224914, 15.463495], [5.54174, 3.235023, 15.936099], [6.76372, 5.3565, 16.428053], [5.531448, 7.349512, 17.080749], [6.768058, 2.03898, 17.691212], [5.537199, 4.114267, 18.208569], [6.763873, 6.140103, 18.808924], [3.075378, 0.801316, 0.3405], [4.305475, 2.889588, 0.896753], [3.075131, 4.922616, 1.490643], [4.305475, 6.9539, 2.086237], [3.0753, 1.65304, 2.59785], [4.305475, 3.711915, 3.220362], [3.076357, 5.710454, 3.863778], [4.305475, 0.458492, 4.35204], [4.305475, 6.909203, 14.017179], [5.568012, 1.789712, 13.482498], [4.305475, 3.702929, 12.723127], [5.552141, 5.722001, 12.127001], [4.305475, 0.492937, 11.714536], [5.559035, 2.537947, 10.988727], [4.305475, 4.541714, 10.396543], [5.546568, 6.60694, 9.836624], [4.305475, 1.287404, 9.235188], [5.535492, 3.310871, 8.651414], [4.305475, 5.377016, 8.136645], [5.535891, 0.054157, 7.524898], [4.305475, 2.058718, 6.868398], [5.533974, 4.167208, 6.36679], [4.305475, 6.159412, 5.898953], [5.538078, 2.444213, 4.844456], [0.616074, 4.973508, 14.376557], [1.83617, 1.224914, 15.463495], [0.616074, 3.24328, 15.906137], [1.84723, 5.3565, 16.428053], [0.616074, 7.346784, 17.092436], [1.842892, 2.03898, 17.691212], [0.616074, 4.113975, 18.198545], [1.847077, 6.140103, 18.808924], [5.535572, 0.801316, 0.3405], [6.766182, 2.888422, 0.893292], [5.535818, 4.922616, 1.490643], [6.764629, 6.95252, 2.085139], [5.53565, 1.65304, 2.59785], [6.765739, 3.711646, 3.219403], [5.534592, 5.710454, 3.863778], [6.7655, 0.456913, 4.347286], [6.750615, 6.955833, 13.879282], [0.616074, 1.701815, 13.414283], [6.794088, 3.697656, 12.735846], [0.616074, 5.774875, 12.123132], [6.781585, 0.477082, 11.610348], [0.616074, 2.50395, 10.994088], [6.783006, 4.559428, 10.394586], [0.616074, 6.625215, 9.845635], [6.765314, 1.275305, 9.260944], [0.616074, 3.303243, 8.656995], [6.776443, 5.362091, 8.119719], [0.616074, 0.055908, 7.523631], [6.762381, 2.053791, 6.891942], [0.616074, 4.160815, 6.363427], [6.765606, 6.158941, 5.894317], [0.616074, 2.440439, 4.847724]]}}, {"cell": "clean Σ5(100) twist boundary", "dft_version": "0.2.0", "k_mesh": [4, 4, 2], "energy_eV": -584519.1276178955, "stress_GPa": [[1.8382, 0.0, -0.0], [0.0, 1.8382, -0.0], [-0.0, -0.0, 0.2944]], "total_site_moment_bohr_magnetons": 81.76, "start_made_by": "relaxation in the learned potential PET-OMat", "start_angstrom": {"symbols": ["Ni", "Ni", "Ni", "Ni", "Ni", "Ni", "Ni", "Ni", "Ni", "Ni", "Ni", "Ni", "Ni", "Ni", "Ni", "Ni", "Ni", "Ni", "Ni", "Ni", "Ni", "Ni", "Ni", "Ni", "Ni", "Ni", "Ni", "Ni", "Ni", "Ni", "Ni", "Ni", "Ni", "Ni", "Ni", "Ni", "Ni", "Ni", "Ni", "Ni", "Ni", "Ni", "Ni", "Ni", "Ni", "Ni", "Ni", "Ni", "Ni", "Ni", "Ni", "Ni", "Ni", "Ni", "Ni", "Ni", "Ni", "Ni", "Ni", "Ni", "Ni", "Ni", "Ni", "Ni", "Ni", "Ni", "Ni", "Ni", "Ni", "Ni", "Ni", "Ni", "Ni", "Ni", "Ni", "Ni", "Ni", "Ni", "Ni", "Ni", "Ni", "Ni", "Ni", "Ni", "Ni", "Ni", "Ni", "Ni", "Ni", "Ni", "Ni", "Ni", "Ni", "Ni", "Ni", "Ni", "Ni", "Ni", "Ni", "Ni"], "cell": [[7.378801, -2.4596, 0.0], [2.4596, 7.378801, 0.0], [0.0, 0.0, 17.910358]], "positions": [[7.440753, 2.481685, 14.490384], [2.401467, 2.464454, 14.490384], [2.470125, 4.872627, 14.490384], [4.92111, 2.47307, 14.270208], [7.372094, 0.073512, 14.490384], [8.627154, 3.716359, 16.165516], [3.704799, 3.686226, 16.165516], [6.13742, 1.259913, 16.165516], [1.215066, 1.22978, 16.165516], [8.61051, 1.243269, 16.227133], [7.38071, -2.446131, 0.010575], [7.368825, 0.003515, 0.010575], [7.370756, 2.484954, 0.010575], [2.471463, 2.461185, 0.010575], [2.473394, 4.942624, 0.010575], [1.215066, 1.22978, 1.765991], [8.61051, 1.243269, 1.704374], [8.627154, 3.716359, 1.765991], [3.704799, 3.686226, 1.765991], [6.13742, 1.259913, 1.765991], [2.401467, 2.464454, 3.441123], [2.470125, 4.872627, 3.441123], [7.38071, -2.446131, 3.661299], [7.372094, 0.073512, 3.441123], [7.440753, 2.481685, 3.441123], [2.750388, 5.713415, 12.396301], [7.091832, -0.767276, 12.396301], [6.599965, 2.761948, 12.396301], [8.61051, 1.243269, 12.616478], [3.242254, 2.184191, 12.396301], [6.909568, 1.00253, 10.72117], [1.472448, 2.001927, 10.72117], [8.369771, 2.944212, 10.72117], [2.932652, 3.943609, 10.72117], [7.38071, -2.446131, 10.659552], [8.61051, 1.243269, 8.965753], [3.184296, 2.223574, 8.965753], [2.711005, 5.655456, 8.965753], [7.131214, -0.709317, 8.965753], [6.657924, 2.722565, 8.965753], [2.932652, 3.943609, 7.210337], [4.92111, 2.47307, 7.271954], [6.909568, 1.00253, 7.210337], [1.472448, 2.001927, 7.210337], [8.369771, 2.944212, 7.210337], [7.091832, -0.767276, 5.535205], [6.599965, 2.761948, 5.535205], [8.61051, 1.243269, 5.315029], [3.242254, 2.184191, 5.535205], [2.750388, 5.713415, 5.535205], [2.521552, 0.022085, 14.490384], [7.320667, 4.924054, 14.490384], [4.929725, -0.046574, 14.490384], [7.38071, -2.446131, 14.270208], [4.912494, 4.992713, 14.490384], [3.707953, 1.256759, 16.165516], [6.164399, -1.232974, 16.165516], [3.67782, 6.179113, 16.165516], [6.134266, 3.68938, 16.165516], [3.69131, -1.216331, 16.227133], [4.92111, 2.47307, 0.010575], [4.909225, 4.922716, 0.010575], [2.451556, 0.025354, 0.010575], [7.390664, 4.920785, 0.010575], [4.932995, 0.023423, 0.010575], [6.134266, 3.68938, 1.765991], [3.69131, -1.216331, 1.704374], [3.707953, 1.256759, 1.765991], [6.164399, -1.232974, 1.765991], [3.67782, 6.179113, 1.765991], [7.320667, 4.924054, 3.441123], [4.929725, -0.046574, 3.441123], [4.92111, 2.47307, 3.661299], [4.912494, 4.992713, 3.441123], [2.521552, 0.022085, 3.441123], [5.209988, 0.794214, 12.396301], [4.632232, 4.151925, 12.396301], [1.680764, 0.302347, 12.396301], [3.69131, -1.216331, 12.616478], [8.161455, 4.643792, 12.396301], [4.449968, 5.921731, 10.72117], [6.391649, 4.461528, 10.72117], [3.450571, 0.484611, 10.72117], [5.392252, -0.975592, 10.72117], [4.92111, 2.47307, 10.659552], [3.69131, -1.216331, 8.965753], [8.103496, 4.683174, 8.965753], [5.170605, 0.736255, 8.965753], [4.671614, 4.209884, 8.965753], [1.738723, 0.262965, 8.965753], [5.392252, -0.975592, 7.210337], [7.38071, -2.446131, 7.271954], [4.449968, 5.921731, 7.210337], [6.391649, 4.461528, 7.210337], [3.450571, 0.484611, 7.210337], [4.632232, 4.151925, 5.535205], [1.680764, 0.302347, 5.535205], [3.69131, -1.216331, 5.315029], [8.161455, 4.643792, 5.535205], [5.209988, 0.794214, 5.535205]]}, "relaxed_by_dft_angstrom": {"symbols": ["Ni", "Ni", "Ni", "Ni", "Ni", "Ni", "Ni", "Ni", "Ni", "Ni", "Ni", "Ni", "Ni", "Ni", "Ni", "Ni", "Ni", "Ni", "Ni", "Ni", "Ni", "Ni", "Ni", "Ni", "Ni", "Ni", "Ni", "Ni", "Ni", "Ni", "Ni", "Ni", "Ni", "Ni", "Ni", "Ni", "Ni", "Ni", "Ni", "Ni", "Ni", "Ni", "Ni", "Ni", "Ni", "Ni", "Ni", "Ni", "Ni", "Ni", "Ni", "Ni", "Ni", "Ni", "Ni", "Ni", "Ni", "Ni", "Ni", "Ni", "Ni", "Ni", "Ni", "Ni", "Ni", "Ni", "Ni", "Ni", "Ni", "Ni", "Ni", "Ni", "Ni", "Ni", "Ni", "Ni", "Ni", "Ni", "Ni", "Ni", "Ni", "Ni", "Ni", "Ni", "Ni", "Ni", "Ni", "Ni", "Ni", "Ni", "Ni", "Ni", "Ni", "Ni", "Ni", "Ni", "Ni", "Ni", "Ni", "Ni"], "cell": [[7.378801, -2.4596, 0.0], [2.4596, 7.378801, 0.0], [0.0, 0.0, 17.910358]], "positions": [[7.438631, 2.476388, 14.48722], [2.403589, 2.469751, 14.48722], [2.464828, 4.874749, 14.48722], [4.92111, 2.47307, 14.270593], [7.377391, 0.07139, 14.48722], [8.626785, 3.713868, 16.164908], [3.702307, 3.686595, 16.164908], [6.139912, 1.259544, 16.164908], [1.215434, 1.232271, 16.164908], [8.61051, 1.24327, 16.226609], [7.38071, -2.446131, 0.010574], [7.368129, 0.004478, 0.010574], [7.371718, 2.485651, 0.010574], [2.470501, 2.460488, 0.010574], [2.474091, 4.941661, 0.010574], [1.215434, 1.232271, 1.766598], [8.61051, 1.24327, 1.704898], [8.626785, 3.713868, 1.766598], [3.702307, 3.686595, 1.766598], [6.139912, 1.259544, 1.766598], [2.403589, 2.469751, 3.444287], [2.464828, 4.874749, 3.444287], [7.38071, -2.446131, 3.660914], [7.377391, 0.07139, 3.444287], [7.438631, 2.476388, 3.444287], [2.744877, 5.714895, 12.399466], [7.097343, -0.768756, 12.399466], [6.598485, 2.756437, 12.399466], [8.61051, 1.24327, 12.616093], [3.243735, 2.189702, 12.399466], [6.907353, 1.003731, 10.721777], [1.471248, 1.999712, 10.721777], [8.370971, 2.946427, 10.721777], [2.934866, 3.942408, 10.721777], [7.38071, -2.446131, 10.660077], [8.61051, 1.24327, 8.965753], [3.184647, 2.222439, 8.965753], [2.71214, 5.655807, 8.965753], [7.13008, -0.709668, 8.965753], [6.657572, 2.7237, 8.965753], [2.934866, 3.942408, 7.209729], [4.92111, 2.47307, 7.27143], [6.907353, 1.003731, 7.209729], [1.471248, 1.999712, 7.209729], [8.370971, 2.946427, 7.209729], [7.097343, -0.768756, 5.532041], [6.598485, 2.756437, 5.532041], [8.61051, 1.24327, 5.315414], [3.243735, 2.189702, 5.532041], [2.744877, 5.714895, 5.532041], [2.51943, 0.016788, 14.48722], [7.322789, 4.929351, 14.48722], [4.924429, -0.044452, 14.48722], [7.38071, -2.446131, 14.270593], [4.917791, 4.990591, 14.48722], [3.707585, 1.254267, 16.164908], [6.161908, -1.232606, 16.164908], [3.680312, 6.178745, 16.164908], [6.134635, 3.691872, 16.164908], [3.69131, -1.216331, 16.226609], [4.92111, 2.47307, 0.010574], [4.908528, 4.923678, 0.010574], [2.452518, 0.026051, 0.010574], [7.389702, 4.920088, 0.010574], [4.933691, 0.022461, 0.010574], [6.134635, 3.691872, 1.766598], [3.69131, -1.216331, 1.704898], [3.707585, 1.254267, 1.766598], [6.161908, -1.232606, 1.766598], [3.680312, 6.178745, 1.766598], [7.322789, 4.929351, 3.444287], [4.924429, -0.044452, 3.444287], [4.92111, 2.47307, 3.660914], [4.917791, 4.990591, 3.444287], [2.51943, 0.016788, 3.444287], [5.204477, 0.795695, 12.399466], [4.637742, 4.150444, 12.399466], [1.679284, 0.296837, 12.399466], [3.69131, -1.216331, 12.616093], [8.162935, 4.649302, 12.399466], [4.447753, 5.922931, 10.721777], [6.390448, 4.459313, 10.721777], [3.451771, 0.486826, 10.721777], [5.394467, -0.976792, 10.721777], [4.92111, 2.47307, 10.660077], [3.69131, -1.216331, 8.965753], [8.103848, 4.68204, 8.965753], [5.17174, 0.736607, 8.965753], [4.670479, 4.209532, 8.965753], [1.738372, 0.264099, 8.965753], [5.394467, -0.976792, 7.209729], [7.38071, -2.446131, 7.27143], [4.447753, 5.922931, 7.209729], [6.390448, 4.459313, 7.209729], [3.451771, 0.486826, 7.209729], [4.637742, 4.150444, 5.532041], [1.679284, 0.296837, 5.532041], [3.69131, -1.216331, 5.315414], [8.162935, 4.649302, 5.532041], [5.204477, 0.795695, 5.532041]]}}, {"cell": "Σ5(100) twist boundary with one Nb", "site": "in place of one Ni, 0.0 Å from site 2, 12 neighbours at 2.57–2.61 Å and the next at 3.39, -0.2 µB", "energy_from_the_grain_eV": -0.642, "dft_version": "0.2.0", "k_mesh": [4, 4, 2], "energy_eV": -583238.3271769357, "stress_GPa": [[0.9369, -0.0, -0.0], [-0.0, 0.9369, 0.0], [-0.0, 0.0, -0.9033]], "total_site_moment_bohr_magnetons": 77.64, "start_made_by": "relaxation in the learned potential PET-OMat", "start_angstrom": {"symbols": ["Ni", "Ni", "Ni", "Nb", "Ni", "Ni", "Ni", "Ni", "Ni", "Ni", "Ni", "Ni", "Ni", "Ni", "Ni", "Ni", "Ni", "Ni", "Ni", "Ni", "Ni", "Ni", "Ni", "Ni", "Ni", "Ni", "Ni", "Ni", "Ni", "Ni", "Ni", "Ni", "Ni", "Ni", "Ni", "Ni", "Ni", "Ni", "Ni", "Ni", "Ni", "Ni", "Ni", "Ni", "Ni", "Ni", "Ni", "Ni", "Ni", "Ni", "Ni", "Ni", "Ni", "Ni", "Ni", "Ni", "Ni", "Ni", "Ni", "Ni", "Ni", "Ni", "Ni", "Ni", "Ni", "Ni", "Ni", "Ni", "Ni", "Ni", "Ni", "Ni", "Ni", "Ni", "Ni", "Ni", "Ni", "Ni", "Ni", "Ni", "Ni", "Ni", "Ni", "Ni", "Ni", "Ni", "Ni", "Ni", "Ni", "Ni", "Ni", "Ni", "Ni", "Ni", "Ni", "Ni", "Ni", "Ni", "Ni", "Ni"], "cell": [[7.378801, -2.4596, 0.0], [2.4596, 7.378801, 0.0], [0.0, 0.0, 17.910358]], "positions": [[7.489834, 2.467902, 14.500611], [2.35382, 2.485175, 14.500611], [2.517409, 4.867434, 14.480854], [4.921827, 2.476538, 14.27304], [7.326244, 0.085642, 14.480854], [8.643059, 3.712266, 16.181183], [3.695207, 3.706447, 16.210518], [6.148447, 1.246629, 16.210518], [1.200594, 1.24081, 16.181183], [8.611227, 1.246738, 16.25068], [7.381427, -2.442662, 0.032931], [7.37731, -0.005564, 0.042408], [7.378062, 2.48881, 0.034793], [2.465592, 2.464267, 0.034793], [2.466344, 4.958641, 0.042408], [1.218675, 1.231599, 1.790414], [8.611227, 1.246738, 1.7227], [8.624977, 3.721478, 1.790414], [3.702499, 3.689233, 1.779988], [6.141155, 1.263844, 1.779988], [2.405763, 2.472951, 3.455255], [2.46569, 4.875991, 3.455498], [7.381427, -2.442662, 3.677277], [7.377963, 0.077085, 3.455498], [7.437891, 2.480125, 3.455255], [2.743604, 5.721351, 12.388816], [7.10005, -0.768274, 12.388816], [6.627661, 2.754512, 12.371992], [8.611227, 1.246738, 12.605244], [3.215994, 2.198564, 12.371992], [6.911014, 1.004198, 10.7064], [1.452377, 1.998704, 10.695158], [8.391277, 2.954372, 10.695158], [2.932638, 3.948879, 10.7064], [7.381427, -2.442662, 10.64583], [8.611227, 1.246738, 8.956514], [3.187255, 2.22705, 8.963751], [2.718483, 5.660057, 8.949629], [7.125171, -0.706981, 8.949629], [6.656398, 2.726027, 8.963751], [2.936567, 3.944152, 7.208043], [4.921827, 2.476538, 7.271956], [6.907085, 1.008924, 7.208043], [1.47302, 2.004624, 7.20798], [8.370633, 2.948453, 7.20798], [7.097361, -0.764358, 5.536557], [6.597706, 2.760097, 5.536238], [8.611227, 1.246738, 5.320924], [3.245949, 2.192979, 5.536238], [2.746293, 5.717434, 5.536557], [2.530931, 0.07212, 14.480854], [7.312723, 4.880956, 14.480854], [4.913192, -0.091469, 14.500611], [7.381427, -2.442662, 14.274441], [4.930463, 5.044545, 14.500611], [3.691919, 1.249919, 16.210518], [6.157554, -1.244695, 16.181183], [3.6861, 6.197772, 16.181183], [6.151736, 3.703158, 16.210518], [3.692027, -1.212862, 16.25068], [4.921827, 2.476538, 0.031133], [4.909555, 4.932773, 0.034793], [2.439723, 0.021056, 0.042408], [7.40393, 4.932021, 0.042408], [4.934097, 0.020303, 0.034793], [6.134521, 3.695866, 1.779988], [3.692027, -1.212862, 1.7227], [3.709133, 1.257211, 1.779988], [6.166765, -1.226613, 1.790414], [3.676889, 6.17969, 1.790414], [7.32128, 4.932675, 3.455498], [4.925415, -0.039525, 3.455255], [4.921827, 2.476538, 3.669254], [4.91824, 4.992602, 3.455255], [2.522374, 0.020402, 3.455498], [5.199801, 0.770705, 12.371992], [4.643853, 4.182372, 12.371992], [1.677013, 0.298317, 12.388816], [3.692027, -1.212862, 12.605244], [8.166639, 4.65476, 12.388816], [4.443994, 5.945989, 10.695158], [6.394168, 4.465726, 10.7064], [3.449485, 0.487351, 10.7064], [5.399661, -0.992912, 10.695158], [4.921827, 2.476538, 10.661471], [3.692027, -1.212862, 8.956514], [8.105347, 4.679883, 8.949629], [5.171315, 0.741968, 8.963751], [4.672339, 4.211109, 8.963751], [1.738308, 0.273193, 8.949629], [5.393741, -0.972268, 7.20798], [7.381427, -2.442662, 7.263944], [4.449914, 5.925345, 7.20798], [6.389441, 4.461797, 7.208043], [3.454212, 0.49128, 7.208043], [4.638268, 4.152416, 5.536238], [1.68093, 0.301005, 5.536557], [3.692027, -1.212862, 5.320924], [8.162723, 4.652071, 5.536557], [5.205386, 0.800661, 5.536238]]}, "relaxed_by_dft_angstrom": {"symbols": ["Ni", "Ni", "Ni", "Nb", "Ni", "Ni", "Ni", "Ni", "Ni", "Ni", "Ni", "Ni", "Ni", "Ni", "Ni", "Ni", "Ni", "Ni", "Ni", "Ni", "Ni", "Ni", "Ni", "Ni", "Ni", "Ni", "Ni", "Ni", "Ni", "Ni", "Ni", "Ni", "Ni", "Ni", "Ni", "Ni", "Ni", "Ni", "Ni", "Ni", "Ni", "Ni", "Ni", "Ni", "Ni", "Ni", "Ni", "Ni", "Ni", "Ni", "Ni", "Ni", "Ni", "Ni", "Ni", "Ni", "Ni", "Ni", "Ni", "Ni", "Ni", "Ni", "Ni", "Ni", "Ni", "Ni", "Ni", "Ni", "Ni", "Ni", "Ni", "Ni", "Ni", "Ni", "Ni", "Ni", "Ni", "Ni", "Ni", "Ni", "Ni", "Ni", "Ni", "Ni", "Ni", "Ni", "Ni", "Ni", "Ni", "Ni", "Ni", "Ni", "Ni", "Ni", "Ni", "Ni", "Ni", "Ni", "Ni", "Ni"], "cell": [[7.378801, -2.4596, 0.0], [2.4596, 7.378801, 0.0], [0.0, 0.0, 17.910358]], "positions": [[7.494037, 2.464618, 14.498786], [2.349617, 2.488459, 14.498786], [2.529888, 4.865018, 14.483205], [4.921827, 2.476538, 14.274114], [7.313766, 0.088058, 14.483205], [8.643336, 3.712901, 16.179951], [3.693871, 3.71044, 16.215465], [6.149783, 1.242636, 16.215465], [1.200318, 1.240176, 16.179951], [8.611227, 1.246738, 16.247101], [7.381427, -2.442662, 0.031502], [7.37941, -0.006335, 0.043449], [7.377533, 2.488716, 0.033848], [2.46612, 2.464361, 0.033848], [2.464244, 4.959412, 0.043449], [1.218857, 1.231545, 1.788327], [8.611227, 1.246738, 1.720468], [8.624796, 3.721532, 1.788327], [3.701765, 3.688512, 1.781031], [6.141889, 1.264565, 1.781031], [2.404678, 2.471999, 3.455654], [2.465175, 4.875513, 3.454989], [7.381427, -2.442662, 3.676332], [7.378479, 0.077564, 3.454989], [7.438975, 2.481078, 3.455654], [2.738916, 5.718469, 12.390081], [7.104738, -0.765393, 12.390081], [6.624503, 2.755749, 12.365916], [8.611227, 1.246738, 12.608143], [3.219151, 2.197327, 12.365916], [6.912833, 1.002283, 10.706127], [1.452249, 1.997631, 10.696258], [8.391404, 2.955446, 10.696258], [2.93082, 3.950794, 10.706127], [7.381427, -2.442662, 10.649055], [8.611227, 1.246738, 8.958014], [3.18589, 2.226994, 8.963783], [2.71716, 5.659552, 8.951395], [7.126493, -0.706475, 8.951395], [6.657764, 2.726083, 8.963783], [2.935674, 3.945192, 7.207904], [4.921827, 2.476538, 7.272582], [6.90798, 1.007885, 7.207904], [1.472914, 2.004449, 7.208149], [8.37074, 2.948628, 7.208149], [7.096638, -0.764215, 5.536069], [6.597414, 2.760491, 5.536461], [8.611227, 1.246738, 5.32138], [3.24624, 2.192585, 5.536461], [2.747015, 5.717292, 5.536069], [2.533347, 0.0846, 14.483205], [7.310307, 4.868477, 14.483205], [4.909906, -0.095672, 14.498786], [7.381427, -2.442662, 14.272836], [4.933748, 5.048748, 14.498786], [3.687925, 1.248582, 16.215465], [6.15819, -1.244971, 16.179951], [3.685464, 6.198047, 16.179951], [6.155729, 3.704494, 16.215465], [3.692027, -1.212862, 16.247101], [4.921827, 2.476538, 0.032464], [4.909649, 4.932245, 0.033848], [2.438954, 0.018956, 0.043449], [7.4047, 4.934121, 0.043449], [4.934004, 0.020832, 0.033848], [6.1338, 3.696601, 1.781031], [3.692027, -1.212862, 1.720468], [3.709854, 1.256476, 1.781031], [6.166821, -1.226431, 1.788327], [3.676833, 6.179508, 1.788327], [7.320801, 4.93319, 3.454989], [4.926367, -0.04061, 3.455654], [4.921827, 2.476538, 3.67062], [4.917287, 4.993687, 3.455654], [2.522852, 0.019886, 3.454989], [5.201038, 0.773862, 12.365916], [4.642616, 4.179214, 12.365916], [1.679896, 0.293627, 12.390081], [3.692027, -1.212862, 12.608143], [8.163758, 4.659449, 12.390081], [4.442919, 5.946116, 10.696258], [6.396082, 4.467545, 10.706127], [3.447571, 0.485532, 10.706127], [5.400734, -0.993039, 10.696258], [4.921827, 2.476538, 10.655388], [3.692027, -1.212862, 8.958014], [8.10484, 4.681205, 8.951395], [5.171371, 0.740601, 8.963783], [4.672283, 4.212476, 8.963783], [1.738813, 0.271872, 8.951395], [5.393916, -0.972375, 7.208149], [7.381427, -2.442662, 7.265247], [4.449737, 5.925452, 7.208149], [6.39048, 4.462691, 7.207904], [3.453173, 0.490386, 7.207904], [4.637874, 4.152125, 5.536461], [1.681074, 0.301727, 5.536069], [3.692027, -1.212862, 5.32138], [8.16258, 4.65135, 5.536069], [5.20578, 0.800951, 5.536461]]}}, {"cell": "Σ5(100) twist boundary with one Nb", "site": "in place of one Ni, 0.3 Å from site 1, with like sites only 2.27 Å apart, 11 neighbours at 2.32–2.81 Å and the next at 3.13, -0.2 µB", "energy_from_the_grain_eV": -0.496, "dft_version": "0.2.0", "k_mesh": [4, 4, 2], "energy_eV": -583238.1824675562, "stress_GPa": [[0.9881, 0.1106, -0.3741], [0.1106, 0.7816, -0.2237], [-0.3741, -0.2237, -0.8592]], "total_site_moment_bohr_magnetons": 77.59, "start_made_by": "relaxation in the learned potential PET-OMat", "start_angstrom": {"symbols": ["Ni", "Ni", "Ni", "Ni", "Ni", "Ni", "Ni", "Ni", "Ni", "Ni", "Ni", "Ni", "Ni", "Ni", "Ni", "Ni", "Ni", "Ni", "Ni", "Ni", "Ni", "Ni", "Ni", "Ni", "Ni", "Ni", "Nb", "Ni", "Ni", "Ni", "Ni", "Ni", "Ni", "Ni", "Ni", "Ni", "Ni", "Ni", "Ni", "Ni", "Ni", "Ni", "Ni", "Ni", "Ni", "Ni", "Ni", "Ni", "Ni", "Ni", "Ni", "Ni", "Ni", "Ni", "Ni", "Ni", "Ni", "Ni", "Ni", "Ni", "Ni", "Ni", "Ni", "Ni", "Ni", "Ni", "Ni", "Ni", "Ni", "Ni", "Ni", "Ni", "Ni", "Ni", "Ni", "Ni", "Ni", "Ni", "Ni", "Ni", "Ni", "Ni", "Ni", "Ni", "Ni", "Ni", "Ni", "Ni", "Ni", "Ni", "Ni", "Ni", "Ni", "Ni", "Ni", "Ni", "Ni", "Ni", "Ni", "Ni"], "cell": [[7.378801, -2.4596, 0.0], [2.4596, 7.378801, 0.0], [0.0, 0.0, 17.910358]], "positions": [[7.523559, 2.582024, 14.451039], [2.493068, 2.532375, 14.539299], [2.570918, 4.896785, 14.490031], [4.95644, 2.49948, 14.295944], [7.504635, 0.143442, 14.618466], [8.725066, 3.765495, 16.187297], [3.807383, 3.739025, 16.193267], [6.225987, 1.350617, 16.193402], [1.333258, 1.263245, 16.199471], [8.728287, 1.339509, 16.269804], [7.484287, -2.395654, 0.026822], [7.466839, 0.06865, 0.017627], [7.461198, 2.549342, 0.029464], [2.561332, 2.51544, 0.032124], [2.579199, 5.006255, 0.039088], [1.30633, 1.281397, 1.777875], [8.693255, 1.307882, 1.715436], [8.714911, 3.764735, 1.777317], [3.796829, 3.739376, 1.768869], [6.23457, 1.314324, 1.785358], [2.488165, 2.543055, 3.420914], [2.563042, 4.914926, 3.449433], [7.429149, -2.423078, 3.653751], [7.470861, 0.105283, 3.443319], [7.526945, 2.548102, 3.490567], [2.687216, 5.697701, 12.376385], [6.929578, -0.800857, 12.565856], [6.475845, 2.625712, 12.395533], [8.561832, 1.266247, 12.618266], [3.081177, 2.179955, 12.392361], [6.786706, 0.957392, 10.698648], [1.359595, 1.962757, 10.721712], [8.277747, 2.877358, 10.682803], [2.847864, 3.907209, 10.704984], [7.284646, -2.497234, 10.650857], [8.512183, 1.185924, 8.951505], [3.092566, 2.184724, 8.935026], [2.626862, 5.598998, 8.942108], [7.033329, -0.757904, 8.963], [6.553632, 2.68875, 8.939986], [2.847998, 3.893368, 7.196582], [4.830185, 2.440791, 7.25352], [6.820505, 0.952902, 7.202503], [1.373943, 1.951633, 7.191139], [8.280293, 2.898382, 7.215272], [6.990949, -0.79956, 5.487303], [6.521205, 2.695327, 5.535731], [8.569087, 1.215563, 5.322453], [3.155534, 2.128333, 5.527911], [2.642118, 5.688342, 5.556724], [2.642101, 0.085131, 14.44822], [7.452778, 5.039132, 14.524738], [5.053569, 0.031932, 14.506634], [7.492329, -2.483448, 14.345755], [5.026612, 5.022275, 14.490165], [3.794264, 1.307881, 16.192808], [6.262716, -1.176053, 16.21036], [3.800209, 6.210693, 16.184056], [6.235996, 3.760301, 16.172033], [3.787503, -1.145844, 16.23192], [5.017761, 2.533686, 0.031448], [5.014422, 4.981014, 0.030348], [2.549429, 0.07275, 0.031743], [7.480226, 4.977188, 0.02431], [5.027628, 0.084098, 0.024898], [6.226509, 3.741383, 1.783456], [3.778192, -1.152738, 1.720416], [3.79677, 1.302474, 1.775793], [6.255886, -1.178794, 1.758962], [3.77608, 6.234225, 1.791651], [7.410857, 5.002664, 3.421959], [5.027528, -0.005368, 3.447918], [4.968742, 2.491725, 3.655824], [5.012441, 5.026829, 3.446663], [2.611496, 0.091054, 3.492093], [4.979319, 0.792359, 12.351927], [4.545145, 4.110627, 12.435557], [1.652944, 0.204238, 12.382145], [3.709213, -1.288319, 12.615069], [8.061494, 4.462796, 12.41736], [4.378753, 5.861534, 10.703514], [6.29723, 4.379814, 10.723436], [3.337063, 0.451501, 10.670487], [5.279615, -1.042508, 10.695632], [4.799968, 2.443993, 10.639733], [3.582398, -1.275275, 8.939121], [8.007479, 4.631461, 8.954226], [5.074565, 0.694289, 8.94771], [4.581445, 4.163584, 8.946457], [1.632811, 0.221103, 8.951884], [5.3103, -1.022267, 7.206143], [7.282646, -2.477869, 7.262839], [4.35675, 5.875886, 7.193368], [6.298695, 4.417802, 7.183289], [3.358024, 0.439318, 7.214263], [4.53206, 4.118671, 5.484403], [1.59822, 0.24019, 5.532848], [3.652523, -1.242931, 5.324702], [8.078358, 4.587936, 5.526539], [5.101502, 0.765864, 5.556765]]}, "relaxed_by_dft_angstrom": {"symbols": ["Ni", "Ni", "Ni", "Ni", "Ni", "Ni", "Ni", "Ni", "Ni", "Ni", "Ni", "Ni", "Ni", "Ni", "Ni", "Ni", "Ni", "Ni", "Ni", "Ni", "Ni", "Ni", "Ni", "Ni", "Ni", "Ni", "Nb", "Ni", "Ni", "Ni", "Ni", "Ni", "Ni", "Ni", "Ni", "Ni", "Ni", "Ni", "Ni", "Ni", "Ni", "Ni", "Ni", "Ni", "Ni", "Ni", "Ni", "Ni", "Ni", "Ni", "Ni", "Ni", "Ni", "Ni", "Ni", "Ni", "Ni", "Ni", "Ni", "Ni", "Ni", "Ni", "Ni", "Ni", "Ni", "Ni", "Ni", "Ni", "Ni", "Ni", "Ni", "Ni", "Ni", "Ni", "Ni", "Ni", "Ni", "Ni", "Ni", "Ni", "Ni", "Ni", "Ni", "Ni", "Ni", "Ni", "Ni", "Ni", "Ni", "Ni", "Ni", "Ni", "Ni", "Ni", "Ni", "Ni", "Ni", "Ni", "Ni", "Ni"], "cell": [[7.378801, -2.4596, 0.0], [2.4596, 7.378801, 0.0], [0.0, 0.0, 17.910358]], "positions": [[7.530701, 2.579525, 14.443649], [2.493957, 2.544247, 14.537165], [2.583276, 4.911715, 14.489546], [4.964695, 2.50748, 14.294916], [7.502551, 0.129914, 14.615734], [8.730379, 3.764605, 16.186257], [3.8118, 3.742283, 16.1911], [6.229951, 1.351727, 16.190779], [1.34168, 1.268154, 16.203951], [8.731756, 1.342901, 16.263038], [7.491095, -2.392207, 0.027073], [7.473363, 0.072762, 0.019604], [7.464904, 2.546916, 0.027258], [2.567397, 2.519037, 0.030044], [2.582782, 5.009857, 0.035278], [1.315196, 1.285359, 1.775716], [8.702122, 1.315967, 1.715642], [8.721928, 3.767311, 1.778765], [3.805066, 3.741664, 1.764942], [6.241129, 1.316455, 1.786516], [2.496851, 2.551774, 3.417637], [2.578372, 4.918538, 3.448493], [7.437501, -2.419462, 3.650313], [7.482959, 0.107384, 3.443116], [7.536269, 2.55615, 3.496516], [2.678116, 5.701547, 12.373167], [6.911895, -0.801575, 12.578024], [6.469657, 2.618798, 12.394824], [8.560299, 1.263448, 12.609461], [3.073313, 2.167919, 12.391668], [6.786563, 0.954462, 10.69367], [1.363846, 1.959999, 10.720331], [8.271527, 2.875613, 10.675906], [2.844483, 3.905604, 10.707519], [7.276029, -2.50093, 10.65047], [8.506095, 1.180789, 8.951929], [3.089343, 2.18222, 8.935959], [2.62162, 5.593063, 8.941556], [7.033163, -0.760374, 8.960573], [6.547893, 2.686502, 8.938807], [2.840422, 3.888982, 7.195939], [4.819825, 2.43786, 7.255409], [6.815369, 0.949557, 7.202075], [1.370024, 1.945513, 7.189685], [8.275183, 2.894761, 7.22116], [6.979052, -0.802617, 5.478828], [6.513746, 2.688894, 5.536404], [8.562597, 1.211752, 5.323982], [3.144464, 2.117365, 5.52714], [2.629379, 5.685584, 5.559779], [2.648432, 0.096198, 14.448295], [7.463617, 5.039804, 14.524901], [5.059668, 0.034781, 14.51307], [7.494264, -2.470402, 14.355388], [5.036514, 5.030019, 14.48835], [3.797469, 1.315134, 16.190148], [6.266666, -1.174775, 16.21769], [3.806304, 6.212688, 16.18393], [6.242507, 3.76207, 16.170512], [3.792856, -1.138691, 16.232511], [5.023841, 2.539004, 0.029097], [5.020412, 4.984623, 0.029719], [2.555258, 0.072704, 0.033092], [7.484784, 4.975286, 0.022526], [5.031677, 0.088694, 0.024679], [6.234981, 3.744245, 1.782722], [3.786107, -1.145281, 1.721576], [3.804478, 1.307566, 1.777728], [6.262565, -1.178126, 1.755907], [3.782558, 6.235752, 1.792627], [7.41996, 5.009713, 3.42043], [5.043317, -0.002997, 3.448589], [4.975817, 2.496134, 3.65341], [5.024859, 5.030639, 3.447691], [2.62251, 0.100811, 3.499727], [4.975596, 0.790849, 12.352415], [4.530528, 4.110371, 12.442386], [1.649715, 0.19665, 12.384582], [3.707504, -1.289316, 12.6166], [8.046179, 4.449202, 12.409349], [4.36825, 5.859965, 10.70193], [6.290034, 4.378418, 10.723229], [3.332103, 0.443804, 10.672856], [5.272541, -1.043939, 10.696745], [4.7945, 2.436866, 10.64212], [3.571404, -1.277543, 8.939538], [8.001376, 4.634074, 8.956514], [5.070258, 0.688595, 8.949952], [4.578126, 4.159215, 8.949617], [1.626645, 0.217168, 8.95326], [5.303, -1.024392, 7.20455], [7.271207, -2.479288, 7.263228], [4.347883, 5.870951, 7.195028], [6.292885, 4.412376, 7.184849], [3.353457, 0.433855, 7.218981], [4.519268, 4.115637, 5.477526], [1.589342, 0.230091, 5.533662], [3.645871, -1.246009, 5.328871], [8.066141, 4.579415, 5.528763], [5.091862, 0.764432, 5.559555]]}}, {"cell": "Σ5(100) twist boundary with one Nb", "site": "in place of one Ni, 0.1 Å from site 3, with like sites only 2.43 Å apart, 12 neighbours at 2.46–2.58 Å and the next at 3.40, -0.2 µB", "energy_from_the_grain_eV": -0.267, "dft_version": "0.2.0", "k_mesh": [4, 4, 2], "energy_eV": -583237.9517976952, "stress_GPa": [[0.5713, 0.0018, 0.176], [0.0018, 0.6777, 0.3147], [0.176, 0.3147, -0.9241]], "total_site_moment_bohr_magnetons": 77.59, "start_made_by": "relaxation in the learned potential PET-OMat", "start_angstrom": {"symbols": ["Ni", "Ni", "Ni", "Ni", "Ni", "Ni", "Ni", "Ni", "Ni", "Ni", "Ni", "Ni", "Ni", "Ni", "Ni", "Ni", "Ni", "Ni", "Ni", "Ni", "Ni", "Ni", "Ni", "Ni", "Ni", "Ni", "Ni", "Ni", "Ni", "Ni", "Ni", "Ni", "Ni", "Ni", "Ni", "Ni", "Ni", "Ni", "Ni", "Ni", "Ni", "Ni", "Ni", "Ni", "Ni", "Ni", "Ni", "Ni", "Ni", "Ni", "Ni", "Ni", "Ni", "Ni", "Ni", "Ni", "Ni", "Ni", "Ni", "Ni", "Ni", "Ni", "Ni", "Ni", "Ni", "Ni", "Ni", "Ni", "Ni", "Ni", "Ni", "Ni", "Ni", "Ni", "Ni", "Ni", "Ni", "Ni", "Ni", "Ni", "Ni", "Ni", "Nb", "Ni", "Ni", "Ni", "Ni", "Ni", "Ni", "Ni", "Ni", "Ni", "Ni", "Ni", "Ni", "Ni", "Ni", "Ni", "Ni", "Ni"], "cell": [[7.378801, -2.4596, 0.0], [2.4596, 7.378801, 0.0], [0.0, 0.0, 17.910358]], "positions": [[7.3889, 2.394135, 14.521162], [2.336065, 2.386153, 14.498492], [2.424939, 4.818104, 14.492108], [4.892043, 2.466421, 14.31351], [7.325561, 0.011744, 14.516433], [8.584766, 3.649492, 16.181757], [3.65573, 3.630781, 16.176794], [6.095775, 1.203541, 16.188959], [1.16971, 1.171108, 16.193033], [8.573474, 1.1789, 16.241532], [7.337303, -2.503532, 0.023447], [7.326982, -0.051855, 0.022715], [7.336618, 2.430743, 0.022725], [2.435152, 2.405022, 0.020267], [2.432974, 4.883819, 0.022997], [1.181316, 1.182043, 1.765758], [8.581255, 1.185473, 1.708771], [8.590083, 3.665211, 1.776888], [3.662561, 3.633287, 1.776267], [6.099058, 1.208391, 1.763513], [2.36456, 2.405675, 3.467494], [2.430714, 4.834652, 3.444777], [7.361741, -2.464341, 3.65351], [7.341918, 0.029887, 3.430154], [7.400292, 2.410861, 3.420367], [2.775795, 5.741962, 12.433048], [7.142984, -0.71303, 12.393107], [6.655638, 2.892915, 12.432923], [8.586773, 1.288864, 12.625555], [3.273764, 2.355265, 12.449696], [6.919055, 1.097182, 10.72011], [1.471613, 2.075146, 10.718726], [8.411512, 3.013355, 10.726571], [2.948917, 3.983625, 10.714812], [7.461377, -2.412595, 10.660452], [8.638327, 1.310646, 8.953579], [3.221708, 2.297828, 8.941234], [2.746693, 5.704053, 8.950188], [7.175424, -0.6521, 8.947992], [6.704478, 2.797218, 8.953746], [2.962872, 4.014642, 7.184329], [4.968116, 2.527688, 7.255359], [6.960814, 1.068082, 7.178648], [1.51009, 2.057152, 7.20456], [8.409043, 3.004921, 7.185032], [7.140004, -0.722372, 5.538762], [6.63534, 2.825587, 5.499825], [8.628734, 1.27467, 5.303703], [3.28222, 2.255133, 5.538576], [2.789769, 5.763988, 5.494145], [2.472899, -0.061791, 14.535485], [7.289919, 4.84236, 14.482742], [4.877115, -0.093928, 14.509772], [7.333513, -2.491369, 14.322151], [4.877894, 4.939962, 14.518984], [3.665542, 1.200637, 16.176304], [6.114464, -1.292793, 16.179844], [3.635761, 6.116692, 16.18924], [6.09654, 3.637585, 16.187935], [3.659928, -1.282182, 16.243319], [4.878291, 2.418533, 0.020788], [4.868549, 4.867809, 0.022677], [2.41877, -0.029357, 0.019619], [7.35431, 4.864639, 0.024498], [4.892968, -0.033227, 0.020532], [6.097337, 3.642058, 1.766349], [3.661647, -1.270622, 1.710631], [3.670944, 1.204314, 1.776505], [6.122138, -1.28428, 1.777975], [3.641915, 6.128686, 1.763771], [7.27873, 4.864879, 3.464774], [4.892157, -0.084356, 3.452697], [4.898638, 2.451573, 3.654353], [4.879658, 4.949389, 3.431812], [2.482616, -0.046607, 3.428311], [5.329306, 0.889524, 12.500987], [4.690833, 4.224035, 12.388448], [1.66717, 0.374629, 12.478711], [3.718243, -1.226741, 12.658531], [8.23383, 4.729304, 12.400854], [4.461553, 5.942626, 10.720264], [6.458003, 4.558839, 10.711439], [3.507474, 0.546863, 10.798811], [5.494334, -0.924327, 10.714439], [4.987557, 2.582562, 10.665255], [3.741159, -1.172634, 8.932211], [8.163818, 4.737076, 8.954008], [5.235489, 0.809198, 8.935337], [4.70836, 4.267413, 8.945864], [1.764934, 0.31337, 8.932533], [5.435111, -0.919619, 7.198783], [7.410022, -2.401281, 7.243517], [4.482927, 5.976858, 7.192346], [6.435511, 4.501462, 7.191394], [3.492548, 0.543243, 7.199302], [4.677672, 4.195034, 5.539525], [1.720001, 0.367114, 5.515193], [3.70471, -1.184957, 5.315488], [8.200413, 4.71961, 5.525887], [5.244907, 0.838476, 5.509435]]}, "relaxed_by_dft_angstrom": {"symbols": ["Ni", "Ni", "Ni", "Ni", "Ni", "Ni", "Ni", "Ni", "Ni", "Ni", "Ni", "Ni", "Ni", "Ni", "Ni", "Ni", "Ni", "Ni", "Ni", "Ni", "Ni", "Ni", "Ni", "Ni", "Ni", "Ni", "Ni", "Ni", "Ni", "Ni", "Ni", "Ni", "Ni", "Ni", "Ni", "Ni", "Ni", "Ni", "Ni", "Ni", "Ni", "Ni", "Ni", "Ni", "Ni", "Ni", "Ni", "Ni", "Ni", "Ni", "Ni", "Ni", "Ni", "Ni", "Ni", "Ni", "Ni", "Ni", "Ni", "Ni", "Ni", "Ni", "Ni", "Ni", "Ni", "Ni", "Ni", "Ni", "Ni", "Ni", "Ni", "Ni", "Ni", "Ni", "Ni", "Ni", "Ni", "Ni", "Ni", "Ni", "Ni", "Ni", "Nb", "Ni", "Ni", "Ni", "Ni", "Ni", "Ni", "Ni", "Ni", "Ni", "Ni", "Ni", "Ni", "Ni", "Ni", "Ni", "Ni", "Ni"], "cell": [[7.378801, -2.4596, 0.0], [2.4596, 7.378801, 0.0], [0.0, 0.0, 17.910358]], "positions": [[7.389208, 2.38668, 14.520755], [2.329595, 2.372605, 14.490584], [2.42357, 4.811825, 14.490549], [4.892737, 2.456864, 14.313279], [7.321312, 0.005817, 14.518926], [8.582824, 3.645114, 16.180963], [3.652025, 3.624482, 16.173126], [6.09512, 1.199608, 16.191298], [1.165731, 1.162925, 16.193772], [8.573036, 1.170197, 16.239496], [7.333753, -2.510351, 0.024088], [7.324287, -0.057564, 0.022892], [7.334306, 2.427294, 0.022054], [2.432766, 2.400226, 0.019942], [2.428758, 4.877744, 0.022816], [1.176551, 1.17516, 1.766482], [8.578376, 1.176866, 1.709237], [8.585998, 3.658793, 1.777647], [3.658422, 3.627624, 1.778098], [6.095626, 1.20362, 1.761351], [2.357053, 2.394467, 3.472696], [2.427097, 4.829833, 3.448626], [7.35821, -2.470058, 3.652555], [7.33479, 0.02134, 3.427602], [7.39829, 2.39958, 3.420762], [2.781584, 5.753222, 12.43653], [7.145819, -0.701554, 12.386006], [6.660488, 2.892656, 12.432207], [8.601895, 1.290906, 12.622105], [3.287618, 2.361897, 12.449844], [6.924508, 1.103345, 10.726158], [1.471623, 2.08183, 10.713825], [8.412661, 3.020572, 10.726997], [2.95054, 3.989763, 10.714979], [7.46603, -2.404628, 10.662658], [8.644852, 1.318845, 8.955189], [3.220806, 2.305578, 8.937275], [2.746738, 5.714934, 8.951672], [7.178481, -0.644677, 8.950217], [6.707789, 2.798243, 8.954905], [2.966185, 4.023762, 7.183615], [4.972886, 2.534542, 7.259277], [6.964386, 1.073891, 7.174811], [1.513328, 2.064931, 7.208156], [8.409972, 3.011393, 7.188233], [7.142575, -0.715218, 5.543251], [6.637606, 2.836418, 5.498196], [8.632052, 1.278439, 5.308361], [3.290471, 2.264948, 5.539261], [2.794584, 5.770296, 5.493462], [2.469111, -0.071708, 14.53814], [7.288346, 4.83394, 14.480539], [4.87864, -0.096244, 14.511846], [7.332669, -2.49469, 14.323085], [4.873617, 4.928493, 14.52231], [3.660119, 1.19272, 16.175198], [6.112643, -1.297858, 16.177571], [3.633992, 6.111501, 16.190341], [6.094162, 3.631922, 16.186005], [3.657623, -1.291156, 16.243328], [4.87414, 2.411397, 0.018921], [4.865092, 4.859918, 0.022854], [2.415838, -0.034419, 0.020111], [7.352644, 4.860192, 0.025192], [4.889805, -0.039237, 0.019419], [6.094026, 3.635463, 1.766587], [3.659051, -1.279744, 1.710333], [3.666005, 1.197657, 1.775571], [6.118219, -1.289669, 1.779507], [3.638039, 6.122617, 1.761694], [7.273361, 4.853308, 3.470619], [4.886571, -0.090726, 3.453892], [4.896079, 2.444742, 3.651752], [4.87467, 4.941279, 3.428444], [2.477, -0.057826, 3.42651], [5.326091, 0.888127, 12.501785], [4.697786, 4.234231, 12.381363], [1.670969, 0.395792, 12.484265], [3.718596, -1.214643, 12.660734], [8.234756, 4.739822, 12.398193], [4.459265, 5.945865, 10.721399], [6.457205, 4.565396, 10.714133], [3.511629, 0.553337, 10.79811], [5.500148, -0.91997, 10.709876], [4.993477, 2.589031, 10.661183], [3.744214, -1.166505, 8.93125], [8.161022, 4.743144, 8.956255], [5.238185, 0.816622, 8.93251], [4.710492, 4.274199, 8.950228], [1.765991, 0.316377, 8.927434], [5.438087, -0.913624, 7.204844], [7.414055, -2.394019, 7.242061], [4.484906, 5.982671, 7.195192], [6.436483, 4.507549, 7.189959], [3.493829, 0.54798, 7.192302], [4.680388, 4.203714, 5.543928], [1.72447, 0.380538, 5.51245], [3.706324, -1.17977, 5.316113], [8.205815, 4.728011, 5.529074], [5.248115, 0.841047, 5.506545]]}}], "run_times": ["r²SCAN equation of state in the DFT code (1 atoms): 30 s on 16 vCPUs (AMD EPYC).", "vibrations with the learned potential PET-OMat (108 atoms): 71 s on 16 vCPUs (AMD EPYC).", "search for sites, and vibrations, with the learned potential PET-OMat, 4 runs (88 to 108 atoms): 96 to 306 s each on 16 vCPUs (AMD EPYC, Intel Xeon).", "r²SCAN relaxation, 4 runs (100 to 108 atoms): 260 to 565 s each on 16 vCPUs (AMD EPYC).", "search for the boundary's structure with the learned potential PET-OMat, 3 runs (88 to 100 atoms): 43 to 80 s each on 16 vCPUs (AMD EPYC, Intel Xeon).", "r²SCAN relaxation, 10 runs (88 to 100 atoms): 182 to 2,139 s each on 60 vCPUs (AMD EPYC)."]}